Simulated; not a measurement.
{"series": "On fluorides and fluorinated surfaces, a metal atom takes as many Cl as its valence", "what_changes": "the surface", "about": "These values are gathered from the members' own records, and the series may have further members that aren't given here. A pair of members is compared in the methods that have both. The methods disagree on it if two put it in opposite orders, each by more than any stated margin, and it's otherwise too close to tell if one is within that margin. Signs are counted likewise. A percentage is null where the mean size is within the margin. Agreement between methods doesn't show that they're right.", "quantities": [{"quantity": "the energy to take up the last ligand from its acid, in eV", "methods_and_checks": ["A model of a step in thermal atomic layer etching. Materials and reagents are varied systematically, so this pair needn't be a known or workable etch. Each value is the energy of its equation's right side less the left, so a large positive one is a very unfavourable step. What isn't in square brackets is a gas. Each gas is the one written molecule, though some would condense or form dimers, as those of Al and Ga do strongly. Plane-wave PAW DFT, with no zero-point terms. Learned potentials proposed the structures, r²SCAN+rVV10 converged them, and any other method is a single point on those. RPBE has no dispersion term, so can put a state that dispersion binds, as it does a large adsorbed molecule, far too high. This sort missed our check against the temperatures at which chlorosilanes and TiCl₄ begin to etch fluoride powders, which tests only an order. Over 17 cases, the energy of an atom's whole removal from one flat face in r²SCAN+rVV10 put 28 of 38 like pairs (74%) in the measured order, where the mark was 75% and chance gives 50%. Those cases rest on seven slabs, and no other ligand or sort of surface was tested. With two or more ligands on the atom, one search alone can miss a far lower form. "], "members": [{"member": "AlN(0001), with three F for every four top Al atoms", "note": "[Al with 2 Cl] + HCl → [Al with 3 Cl] + HF. With 2 Cl, 4 of the surface's own F have gone to new sites, and that state's energy includes this, on which the methods can differ much. With 3 Cl, 1 of the surface's own F has gone to a new site, and that state's energy includes this, on which the methods can differ much. Its own record lists a doubt.", "r²SCAN+rVV10": 0.05, "HSE06-D3(BJ)": -0.17, "rev-vdW-DF2": 0.02, "RPBE": 0.17, "ωB97M-V": -0.02}, {"member": "BaF₂(111)", "note": "[Ba with 1 Cl] + HCl → [Ba with 2 Cl] + HF.", "HSE06-D3(BJ)": -0.35, "rev-vdW-DF2": -0.13, "RPBE": -0.04, "ωB97M-V": -0.23}, {"member": "CaF₂(111)", "note": "[Ca with 1 Cl] + HCl → [Ca with 2 Cl] + HF.", "r²SCAN+rVV10": -0.1, "rev-vdW-DF2": -0.03, "RPBE": 0.1, "ωB97M-V": -0.12}, {"member": "CdF₂(111)", "note": "[Cd with 1 Cl] + HCl → [Cd with 2 Cl] + HF.", "r²SCAN+rVV10": -0.71, "rev-vdW-DF2": -0.69, "RPBE": -0.48}, {"member": "CoF₂(110)", "note": "[Co with 1 Cl] + HCl → [Co with 2 Cl] + HF. HSE06-D3(BJ), RPBE and rev-vdW-DF2 are less sure here. Its own record lists a doubt.", "r²SCAN+rVV10": -0.31, "rev-vdW-DF2": -0.35, "RPBE": -0.03}, {"member": "CrF₃(01-12) at its fivefold site", "note": "[Cr with 2 Cl] + HCl → [Cr with 3 Cl] + HF. By a learned potential, the surface with 3 Cl on its Cr atom and 3 F fewer is metastable by about 0.8 eV. HSE06-D3(BJ) and rev-vdW-DF2 are less sure here. Its own record lists a doubt.", "r²SCAN+rVV10": 0.54, "HSE06-D3(BJ)": 1.25, "rev-vdW-DF2": 0.53, "RPBE": 1.02}, {"member": "FeF₃(01-12) at its fivefold site", "note": "[Fe with 2 Cl] + HCl → [Fe with 3 Cl] + HF. With 3 Cl, 1 Cl lies under the surface, and no way there was calculated. So that state's energy isn't that of binding on top. By a learned potential, the surface with 2 Cl on its Fe atom and 2 F fewer is metastable by about 0.7 eV. HSE06-D3(BJ) is less sure here.", "r²SCAN+rVV10": 0.39, "HSE06-D3(BJ)": 0.33, "rev-vdW-DF2": 0.23, "ωB97M-V": 0.44}, {"member": "GaF₃(01-12) at its fivefold site", "note": "[Ga with 2 Cl] + HCl → [Ga with 3 Cl] + HF. With 3 Cl, the Ga atom has moved 3.3 Å from its site, and is already partly removed. By a learned potential, the surface with 3 Cl on its Ga atom and 3 F fewer is metastable by about 1.3 eV.", "r²SCAN+rVV10": 0.74, "HSE06-D3(BJ)": 0.48, "RPBE": -0.14, "ωB97M-V": 0.68}, {"member": "GaF₃(01-12) at its sixfold site", "note": "[Ga with 2 Cl] + HCl → [Ga with 3 Cl] + HF. By a learned potential, the surface with 3 Cl on its Ga atom and 3 F fewer is metastable by about 0.8 eV.", "r²SCAN+rVV10": 0.62, "HSE06-D3(BJ)": 0.45, "rev-vdW-DF2": 0.5, "RPBE": 0.66, "ωB97M-V": 0.56}, {"member": "GaF₃(01-12) with one added GaF₃ unit", "note": "[Ga with 2 Cl] + HCl → [Ga with 3 Cl] + HF.", "r²SCAN+rVV10": -0.01, "HSE06-D3(BJ)": -0.17, "rev-vdW-DF2": -0.1, "RPBE": 0.0, "ωB97M-V": -0.04}, {"member": "GaN(0001), with three F for every four top Ga atoms", "note": "[Ga with 2 Cl] + HCl → [Ga with 3 Cl] + HF. With 2 Cl, a ligand is mainly bonded to a neighbouring Ga atom. With 3 Cl, a ligand is mainly bonded to a neighbouring Ga atom. Its own record lists a doubt.", "HSE06-D3(BJ)": -0.53, "rev-vdW-DF2": -0.35}, {"member": "HfF₄(-111)", "note": "[Hf with 3 Cl] + HCl → [Hf with 4 Cl] + HF. With 4 Cl, 1 of the surface's own F has gone to a new site, and that state's energy includes this, on which the methods can differ much. By a learned potential, the surface with 4 Cl on its Hf atom and 4 F fewer is metastable by about 0.7 eV. This slab ends otherwise than ZrF₄'s of the same face, with two terminal F on the site for one, so their difference isn't the element's.", "HSE06-D3(BJ)": 0.74, "rev-vdW-DF2": 0.77, "RPBE": 0.94, "ωB97M-V": 0.76}, {"member": "HfF₄(100)", "note": "[Hf with 3 Cl] + HCl → [Hf with 4 Cl] + HF. With 4 Cl, a ligand is mainly bonded to a neighbouring Hf atom. By a learned potential, the surface with 4 Cl on its Hf atom and 4 F fewer is metastable by about 0.6 eV.", "r²SCAN+rVV10": 0.83, "HSE06-D3(BJ)": 0.7, "rev-vdW-DF2": 0.78, "RPBE": 0.92, "ωB97M-V": 0.83}, {"member": "HfF₄(100) with one added HfF₄ unit", "note": "[Hf with 3 Cl] + HCl → [Hf with 4 Cl] + HF. It starts from a rebuilt surface, 0.09 eV below the prepared one in r²SCAN+rVV10, in which the Hf atom has 6 F as neighbours. HSE06-D3(BJ), rev-vdW-DF2 and above all RPBE put the prepared surface below the rebuilt one, which shifts their values wherever only one side is rebuilt. With 4 Cl, the Hf atom has moved 2.0 Å from its place in the rebuilt surface. With 4 Cl, a ligand is mainly bonded to a neighbouring Hf atom.", "r²SCAN+rVV10": 0.42, "HSE06-D3(BJ)": 0.28, "RPBE": 0.38}, {"member": "InF₃(01-12)", "note": "[In with 2 Cl] + HCl → [In with 3 Cl] + HF. With 3 Cl, 1 Cl lies under the surface, and no way there was calculated. So that state's energy isn't that of binding on top. By a learned potential, the surface with 3 Cl on its In atom and 3 F fewer is metastable by about 0.4 eV.", "r²SCAN+rVV10": 0.1, "HSE06-D3(BJ)": -0.03, "rev-vdW-DF2": 0.05, "RPBE": 0.27, "ωB97M-V": 0.05}, {"member": "LaF₃(0001)", "note": "[La with 2 Cl] + HCl → [La with 3 Cl] + HF.", "r²SCAN+rVV10": -0.12, "HSE06-D3(BJ)": -0.27, "rev-vdW-DF2": -0.07, "RPBE": 0.1}, {"member": "LiF(100)", "note": "[surface] + HCl → [Li with 1 Cl] + HF.", "r²SCAN+rVV10": 0.29, "HSE06-D3(BJ)": 0.1, "RPBE": 0.45, "ωB97M-V": 0.25}, {"member": "MgF₂(110)", "note": "No reliable value was found."}, {"member": "NiF₂(110)", "note": "No reliable value was found."}, {"member": "ScF₃(100) at its fivefold site", "note": "[Sc with 2 Cl] + HCl → [Sc with 3 Cl] + HF. By a learned potential, the surface with 3 Cl on its Sc atom and 3 F fewer is metastable by about 0.4 eV. Its own record lists a doubt.", "HSE06-D3(BJ)": 0.5, "rev-vdW-DF2": 0.58, "RPBE": 0.94, "ωB97M-V": 0.45}, {"member": "ScF₃(100) at its sixfold site", "note": "[Sc with 2 Cl] + HCl → [Sc with 3 Cl] + HF. By a learned potential, the surface with 3 Cl on its Sc atom and 3 F fewer is metastable by about 0.4 eV. Its own record lists a doubt.", "r²SCAN+rVV10": 0.6, "HSE06-D3(BJ)": 0.51, "rev-vdW-DF2": 0.63, "ωB97M-V": 0.65}, {"member": "SnF₄(001)", "note": "[Sn with 3 Cl] + HCl → [Sn with 4 Cl] + HF. With 3 Cl, 1 Cl lies under the surface, and no way there was calculated. So that state's energy isn't that of binding on top. With 4 Cl, 1 Cl lies under the surface, and no way there was calculated. So that state's energy isn't that of binding on top. By a learned potential, the surface with 3 Cl on its Sn atom and 3 F fewer is metastable by about 0.8 eV.", "r²SCAN+rVV10": 0.37, "HSE06-D3(BJ)": 0.2, "rev-vdW-DF2": 0.16, "RPBE": 0.12, "ωB97M-V": 0.39}, {"member": "YF₃(010)", "note": "[Y with 2 Cl] + HCl → [Y with 3 Cl] + HF. With 2 Cl, a ligand is mainly bonded to a neighbouring Y atom. With 3 Cl, a ligand is mainly bonded to a neighbouring Y atom.", "r²SCAN+rVV10": 0.15, "HSE06-D3(BJ)": 0.03, "RPBE": 0.37, "ωB97M-V": 0.1}, {"member": "YF₃(010) with one added YF₃ unit", "note": "[Y with 2 Cl] + HCl → [Y with 3 Cl] + HF. By a learned potential, the surface with 3 Cl on its Y atom and 3 F fewer is metastable by about 0.3 eV.", "r²SCAN+rVV10": 0.26, "HSE06-D3(BJ)": 0.15, "rev-vdW-DF2": 0.3, "RPBE": 0.5, "ωB97M-V": 0.21}, {"member": "ZnF₂(101)", "note": "[Zn with 1 Cl] + HCl → [Zn with 2 Cl] + HF.", "r²SCAN+rVV10": -0.27, "HSE06-D3(BJ)": -0.38, "rev-vdW-DF2": -0.29, "RPBE": -0.13, "ωB97M-V": -0.29}, {"member": "ZnF₂(110)", "note": "[Zn with 1 Cl] + HCl → [Zn with 2 Cl] + HF.", "r²SCAN+rVV10": -0.3, "HSE06-D3(BJ)": -0.38, "rev-vdW-DF2": -0.26, "RPBE": 0.03, "ωB97M-V": -0.27}, {"member": "ZnF₂(110) with one added ZnF₂ unit", "note": "[Zn with 1 Cl] + HCl → [Zn with 2 Cl] + HF.", "HSE06-D3(BJ)": -0.45, "RPBE": -0.22}, {"member": "amorphous AlF₃", "note": "[Al with 2 Cl] + HCl → [Al with 3 Cl] + HF. By a learned potential, the surface with 3 Cl on its Al atom and 3 F fewer is metastable by about 0.4 eV. Its own record lists a doubt.", "r²SCAN+rVV10": 0.91, "HSE06-D3(BJ)": 0.74, "RPBE": 0.98}, {"member": "amorphous AlOF", "note": "No reliable value was found."}, {"member": "amorphous Al₂O₃ with 7.2 F per nm²", "note": "[Al with 2 Cl] + HCl → [Al with 3 Cl] + HF. With 3 Cl, the Al atom has moved 2.5 Å from its site. By DFT, the surface with 3 Cl on its Al atom and 3 F fewer is metastable by about 0.5 eV. The whole face can rebuild to a lower form. Its own record lists a doubt.", "r²SCAN+rVV10": 0.79, "HSE06-D3(BJ)": 0.7, "RPBE": 0.81, "ωB97M-V": 0.67}, {"member": "amorphous GaF₃", "note": "[Ga with 2 Cl] + HCl → [Ga with 3 Cl] + HF. Its own record lists a doubt.", "r²SCAN+rVV10": 0.05, "HSE06-D3(BJ)": 0.0, "rev-vdW-DF2": 0.04, "RPBE": 0.3, "ωB97M-V": 0.05}, {"member": "amorphous HfF₄", "note": "[Hf with 3 Cl] + HCl → [Hf with 4 Cl] + HF. By a learned potential, the surface with 4 Cl on its Hf atom and 4 F fewer is metastable by about 0.6 eV. Its own record lists a doubt.", "r²SCAN+rVV10": 0.81, "HSE06-D3(BJ)": 0.69, "RPBE": 0.88, "ωB97M-V": 0.78}, {"member": "amorphous HfOF₂", "note": "[Hf with 3 Cl] + HCl → [Hf with 4 Cl] + HF. It starts from a rebuilt surface, 0.24 eV below the prepared one in r²SCAN+rVV10, in which the Hf atom has moved 2.1 Å and has 6 F and 1 O as neighbours. With 3 Cl, 1 of the surface's own F has gone to a new site, and that state's energy includes this, on which the methods can differ much. Its own record lists a doubt.", "r²SCAN+rVV10": 0.53, "HSE06-D3(BJ)": 0.44, "rev-vdW-DF2": 0.57, "ωB97M-V": 0.45}, {"member": "amorphous HfO₂ with 6.7 F per nm²", "note": "[Hf with 3 Cl] + HCl → [Hf with 4 Cl] + HF. It starts from a rebuilt surface, 0.21 eV below the prepared one in r²SCAN+rVV10, in which the Hf atom has 5 F and 1 O as neighbours. An O and an F beside that atom have traded sites. With 4 Cl, 1 of the surface's own O has changed site. That state's energy includes this, on which the methods can differ much. By a learned potential, the surface with 4 Cl on its Hf atom and 4 F fewer is metastable by about 0.4 eV. The whole face can rebuild to a lower form. Its own record lists a doubt.", "r²SCAN+rVV10": 0.52, "HSE06-D3(BJ)": 0.39, "rev-vdW-DF2": 0.54, "RPBE": 1.02}, {"member": "amorphous ZrF₄", "note": "[Zr with 3 Cl] + HCl → [Zr with 4 Cl] + HF. With 4 Cl, the Zr atom has moved 3.0 Å from its site, and is already partly removed. By a learned potential, the surface with 4 Cl on its Zr atom and 4 F fewer is metastable by about 0.3 eV. Its own record lists a doubt.", "HSE06-D3(BJ)": 0.38, "rev-vdW-DF2": 0.39, "ωB97M-V": 0.8}, {"member": "fluorinated MgO(111), with 13.1 F per nm²", "note": "[Mg with 1 Cl] + HCl → [Mg with 2 Cl] + HF. Its own record lists a doubt.", "r²SCAN+rVV10": 0.87, "HSE06-D3(BJ)": 0.64, "RPBE": 1.07, "ωB97M-V": 0.81}, {"member": "fluorinated anatase TiO₂(101), with 10.3 F per nm²", "note": "[Ti with 3 Cl] + HCl → [Ti with 4 Cl] + HF. With 3 Cl, 1 of the surface's own O has changed site. That state's energy includes this, on which the methods can differ much. With 3 Cl, the Ti atom has moved 3.9 Å from its site, and is already partly removed. With 4 Cl, 1 of the surface's own O has changed site. That state's energy includes this, on which the methods can differ much. With 4 Cl, the Ti atom has moved 3.9 Å from its site, and is already partly removed. By a learned potential, the surface with 3 Cl on its Ti atom and 3 F fewer is metastable by about 1.5 eV.", "r²SCAN+rVV10": 0.33, "HSE06-D3(BJ)": 0.14, "rev-vdW-DF2": 0.28, "RPBE": 0.4}, {"member": "fluorinated bixbyite In₂O₃(111), with 3.4 F per nm²", "note": "[In with 2 Cl] + HCl → [In with 3 Cl] + HF. By a learned potential, the surface with 3 Cl on its In atom and 3 F fewer is metastable by about 0.6 eV.", "r²SCAN+rVV10": -0.28, "rev-vdW-DF2": -0.28, "RPBE": -0.08, "ωB97M-V": -0.33}, {"member": "fluorinated bixbyite Y₂O₃(111), with 3.1 F per nm²", "note": "[Y with 2 Cl] + HCl → [Y with 3 Cl] + HF. By a learned potential, the surface with 3 Cl on its Y atom and 3 F fewer is metastable by about 1.0 eV.", "HSE06-D3(BJ)": -0.07, "rev-vdW-DF2": 0.14, "RPBE": 0.29, "ωB97M-V": 0.09}, {"member": "fluorinated monoclinic HfO₂(-111), with 18.3 F per nm²", "note": "[Hf with 3 Cl] + HCl → [Hf with 4 Cl] + HF. It starts from a rebuilt surface, 1.19 eV below the prepared one in r²SCAN+rVV10, in which the Hf atom has already come out onto the surface, 6.3 Å from its site, and has 6 F as neighbours. An O and an F have also traded sites 8 Å from that atom, which gives 0.2 eV of that gain. The whole face can rebuild to a lower form. Its own record lists a doubt.", "r²SCAN+rVV10": 0.52, "rev-vdW-DF2": 0.48, "RPBE": 0.6}, {"member": "fluorinated monoclinic ZrO₂(-111), with 18.0 F per nm²", "note": "[Zr with 3 Cl] + HCl → [Zr with 4 Cl] + HF. It starts from a rebuilt surface, 0.85 eV below the prepared one in r²SCAN+rVV10, in which the Zr atom has already come out onto the surface, 6.4 Å from its site, and has 6 F as neighbours. An O and an F have also traded sites 8 Å from that atom, which gives 0.2 eV of that gain. The whole face can rebuild to a lower form. Its own record lists a doubt.", "RPBE": 0.6, "ωB97M-V": 0.48}, {"member": "fluorinated rutile SnO₂(110), with 9.3 F per nm²", "note": "[Sn with 3 Cl] + HCl → [Sn with 4 Cl] + HF. With 3 Cl, 1 of the surface's own O has changed site. That state's energy includes this, on which the methods can differ much. With 3 Cl, the Sn atom has moved 2.7 Å from its site, and is already partly removed. With 4 Cl, the Sn atom has moved 3.1 Å from its site, and is already partly removed. By a learned potential, the surface with 4 Cl on its Sn atom and 4 F fewer is metastable by about 3.6 eV. Its own record lists a doubt.", "HSE06-D3(BJ)": 0.7, "rev-vdW-DF2": 0.69, "RPBE": 0.74}, {"member": "fluorinated wurtzite ZnO(10-10), with 11.9 F per nm²", "note": "[Zn with 1 Cl] + HCl → [Zn with 2 Cl] + HF. The whole face can rebuild to a lower form.", "RPBE": -0.3, "ωB97M-V": -0.44}, {"member": "fluorinated α-Al₂O₃(0001), with 10.2 F per nm²", "note": "[Al with 2 Cl] + HCl → [Al with 3 Cl] + HF. It starts from a rebuilt surface, 0.97 eV below the prepared one in r²SCAN+rVV10, in which the Al atom has moved 5.5 Å and has 3 F and 3 O as neighbours. With 3 Cl, 1 of the surface's own F has gone to a new site, and that state's energy includes this, on which the methods can differ much. By a learned potential, the surface with 3 Cl on its Al atom and 3 F fewer is metastable by about 0.3 eV. Its own record lists a doubt.", "r²SCAN+rVV10": 0.68, "HSE06-D3(BJ)": 0.48, "rev-vdW-DF2": 0.59, "ωB97M-V": 0.64}, {"member": "fluorinated α-Al₂O₃(0001), with 15.3 F per nm²", "note": "[Al with 2 Cl] + HCl → [Al with 3 Cl] + HF. By a learned potential, the surface with 3 Cl on its Al atom and 3 F fewer is metastable by about 0.2 eV. Its own record lists a doubt.", "r²SCAN+rVV10": 1.44, "HSE06-D3(BJ)": 1.2, "rev-vdW-DF2": 1.35, "ωB97M-V": 1.33}, {"member": "fluorinated β-Ga₂O₃(010), with 11.6 F per nm²", "note": "[Ga with 2 Cl] + HCl → [Ga with 3 Cl] + HF. With 3 Cl, the Ga atom has moved 5.1 Å from its site, and is already partly removed. By a learned potential, the surface with 3 Cl on its Ga atom and 3 F fewer is metastable by about 1.0 eV. The whole face can rebuild to a lower form.", "r²SCAN+rVV10": 0.6, "HSE06-D3(BJ)": 0.26, "rev-vdW-DF2": 0.31, "RPBE": -0.21, "ωB97M-V": 0.56}, {"member": "α-AlF₃(01-12) at its fivefold site", "note": "[Al with 2 Cl] + HCl → [Al with 3 Cl] + HF. With 3 Cl, 1 Cl lies under the surface, and no way there was calculated. So that state's energy isn't that of binding on top. By a learned potential, the surface with 3 Cl on its Al atom and 3 F fewer is metastable by about 1.4 eV.", "r²SCAN+rVV10": 1.58, "HSE06-D3(BJ)": 1.38, "rev-vdW-DF2": 1.46, "ωB97M-V": 1.49}, {"member": "α-AlF₃(01-12) at its sixfold site", "note": "[Al with 2 Cl] + HCl → [Al with 3 Cl] + HF. With 3 Cl, 1 Cl lies under the surface, and no way there was calculated. So that state's energy isn't that of binding on top. By a learned potential, the surface with 3 Cl on its Al atom and 3 F fewer is metastable by about 0.9 eV.", "r²SCAN+rVV10": 1.34, "HSE06-D3(BJ)": 1.06, "rev-vdW-DF2": 1.16, "RPBE": 1.05, "ωB97M-V": 1.23}, {"member": "α-AlF₃(01-12) with one added AlF₃ unit", "note": "[Al with 2 Cl] + HCl → [Al with 3 Cl] + HF. With 2 Cl, the Al atom has moved 3.6 Å from its site. With 3 Cl, the Al atom has moved 3.0 Å from its site. By a learned potential, the surface with 2 Cl on its Al atom and 2 F fewer is metastable by about 0.2 eV.", "r²SCAN+rVV10": 0.53, "HSE06-D3(BJ)": 0.37, "rev-vdW-DF2": 0.48, "ωB97M-V": 0.48}, {"member": "α-AlF₃(11-20)", "note": "No reliable value was found."}, {"member": "β-PbF₂(111)", "note": "[Pb with 1 Cl] + HCl → [Pb with 2 Cl] + HF. With 1 Cl, 1 of the surface's own F has gone to a new site, and that state's energy includes this, on which the methods can differ much. With 2 Cl, 1 of the surface's own F has gone to a new site, and that state's energy includes this, on which the methods can differ much. With a first anionic ligand this site rebuilds locally, which in three cases gained only 0.1 to 0.2 eV in r²SCAN+rVV10. The other methods probably differ mostly over that, and not over the exchange. The vacancy rebuilds likewise. The whole face can rebuild to a lower form. Its own record lists a doubt.", "r²SCAN+rVV10": -0.29, "rev-vdW-DF2": -0.3, "RPBE": -0.26, "ωB97M-V": -0.31}, {"member": "β-ZrF₄(-111)", "note": "[Zr with 3 Cl] + HCl → [Zr with 4 Cl] + HF. By a learned potential, the surface with 4 Cl on its Zr atom and 4 F fewer is metastable by about 0.4 eV.", "r²SCAN+rVV10": 0.75, "HSE06-D3(BJ)": 0.71, "rev-vdW-DF2": 0.82, "RPBE": 1.26, "ωB97M-V": 0.71}, {"member": "β-ZrF₄(100)", "note": "[Zr with 3 Cl] + HCl → [Zr with 4 Cl] + HF. By a learned potential, the surface with 4 Cl on its Zr atom and 4 F fewer is metastable by about 0.6 eV.", "r²SCAN+rVV10": 0.81, "HSE06-D3(BJ)": 0.68, "rev-vdW-DF2": 0.76, "RPBE": 0.91, "ωB97M-V": 0.82}, {"member": "β-ZrF₄(100) with one added ZrF₄ unit", "note": "[Zr with 3 Cl] + HCl → [Zr with 4 Cl] + HF. It starts from a rebuilt surface, 0.06 eV below the prepared one in r²SCAN+rVV10, in which the Zr atom has 6 F as neighbours. HSE06-D3(BJ), rev-vdW-DF2 and above all RPBE put the prepared surface below the rebuilt one, which shifts their values wherever only one side is rebuilt. With 4 Cl, the Zr atom has moved 2.0 Å from its place in the rebuilt surface. With 4 Cl, a ligand is mainly bonded to a neighbouring Zr atom.", "r²SCAN+rVV10": 0.42}]}, {"quantity": "the energy to take up the last ligand from another reagent, in eV", "methods_and_checks": ["A model of a step in thermal atomic layer etching. Materials and reagents are varied systematically, so this pair needn't be a known or workable etch. Each value is the energy of its equation's right side less the left, so a large positive one is a very unfavourable step. What isn't in square brackets is a gas. Each gas is the one written molecule, though some would condense or form dimers, as those of Al and Ga do strongly. Plane-wave PAW DFT, with no zero-point terms. Learned potentials proposed the structures, r²SCAN+rVV10 converged them, and any other method is a single point on those. RPBE has no dispersion term, so can put a state that dispersion binds, as it does a large adsorbed molecule, far too high. This sort missed our check against the temperatures at which chlorosilanes and TiCl₄ begin to etch fluoride powders, which tests only an order. Over 17 cases, the energy of an atom's whole removal from one flat face in r²SCAN+rVV10 put 28 of 38 like pairs (74%) in the measured order, where the mark was 75% and chance gives 50%. Those cases rest on seven slabs, and no other ligand or sort of surface was tested. With two or more ligands on the atom, one search alone can miss a far lower form. "], "members": [{"member": "AlN(0001), with three F for every four top Al atoms", "note": "[Al with 2 Cl] + SiCl₄ → [Al with 3 Cl] + SiFCl₃. With 2 Cl, 4 of the surface's own F have gone to new sites, and that state's energy includes this, on which the methods can differ much. With 3 Cl, 1 of the surface's own F has gone to a new site, and that state's energy includes this, on which the methods can differ much. Its own record lists a doubt.", "r²SCAN+rVV10": -0.5, "HSE06-D3(BJ)": -0.61, "RPBE": -0.29, "ωB97M-V": -0.54}, {"member": "BaF₂(111)", "note": "[Ba with 1 Cl] + SiCl₄ → [Ba with 2 Cl] + SiFCl₃.", "HSE06-D3(BJ)": -0.78, "rev-vdW-DF2": -0.61, "RPBE": -0.5, "ωB97M-V": -0.75}, {"member": "CaF₂(111)", "note": "[Ca with 1 Cl] + SiCl₄ → [Ca with 2 Cl] + SiFCl₃.", "r²SCAN+rVV10": -0.64, "HSE06-D3(BJ)": -0.68, "rev-vdW-DF2": -0.51, "RPBE": -0.37, "ωB97M-V": -0.64}, {"member": "CdF₂(111)", "note": "[Cd with 1 Cl] + SiCl₄ → [Cd with 2 Cl] + SiFCl₃.", "r²SCAN+rVV10": -1.26, "HSE06-D3(BJ)": -1.3, "rev-vdW-DF2": -1.17, "RPBE": -0.94, "ωB97M-V": -1.24}, {"member": "CoF₂(110)", "note": "[Co with 1 Cl] + SiCl₄ → [Co with 2 Cl] + SiFCl₃. HSE06-D3(BJ), RPBE and rev-vdW-DF2 are less sure here. Its own record lists a doubt.", "r²SCAN+rVV10": -0.85, "HSE06-D3(BJ)": -0.76, "rev-vdW-DF2": -0.83}, {"member": "CrF₃(01-12) at its fivefold site", "note": "[Cr with 2 Cl] + SiCl₄ → [Cr with 3 Cl] + SiFCl₃. By a learned potential, the surface with 3 Cl on its Cr atom and 3 F fewer is metastable by about 0.8 eV. HSE06-D3(BJ) and rev-vdW-DF2 are less sure here. Its own record lists a doubt.", "r²SCAN+rVV10": 0.0, "HSE06-D3(BJ)": 0.82, "rev-vdW-DF2": 0.05, "RPBE": 0.56}, {"member": "FeF₃(01-12) at its fivefold site", "note": "[Fe with 2 Cl] + SiCl₄ → [Fe with 3 Cl] + SiFCl₃. With 3 Cl, 1 Cl lies under the surface, and no way there was calculated. So that state's energy isn't that of binding on top. By a learned potential, the surface with 2 Cl on its Fe atom and 2 F fewer is metastable by about 0.7 eV. HSE06-D3(BJ) is less sure here.", "r²SCAN+rVV10": -0.15, "HSE06-D3(BJ)": -0.1, "rev-vdW-DF2": -0.25, "RPBE": 0.01, "ωB97M-V": -0.08}, {"member": "GaF₃(01-12) at its fivefold site", "note": "[Ga with 2 Cl] + SiCl₄ → [Ga with 3 Cl] + SiFCl₃. With 3 Cl, the Ga atom has moved 3.3 Å from its site, and is already partly removed. By a learned potential, the surface with 3 Cl on its Ga atom and 3 F fewer is metastable by about 1.3 eV.", "r²SCAN+rVV10": 0.2, "HSE06-D3(BJ)": 0.05, "rev-vdW-DF2": -0.05, "RPBE": -0.61, "ωB97M-V": 0.15}, {"member": "GaF₃(01-12) at its sixfold site", "note": "[Ga with 2 Cl] + SiCl₄ → [Ga with 3 Cl] + SiFCl₃. By a learned potential, the surface with 3 Cl on its Ga atom and 3 F fewer is metastable by about 0.8 eV.", "r²SCAN+rVV10": 0.08, "HSE06-D3(BJ)": 0.01, "rev-vdW-DF2": 0.02, "RPBE": 0.2, "ωB97M-V": 0.04}, {"member": "GaF₃(01-12) with one added GaF₃ unit", "note": "[Ga with 2 Cl] + SiCl₄ → [Ga with 3 Cl] + SiFCl₃.", "r²SCAN+rVV10": -0.56, "HSE06-D3(BJ)": -0.6, "rev-vdW-DF2": -0.58, "ωB97M-V": -0.57}, {"member": "GaN(0001), with three F for every four top Ga atoms", "note": "[Ga with 2 Cl] + SiCl₄ → [Ga with 3 Cl] + SiFCl₃. With 2 Cl, a ligand is mainly bonded to a neighbouring Ga atom. With 3 Cl, a ligand is mainly bonded to a neighbouring Ga atom. Its own record lists a doubt.", "HSE06-D3(BJ)": -0.96, "rev-vdW-DF2": -0.83, "RPBE": -0.64, "ωB97M-V": -0.88}, {"member": "HfF₄(-111)", "note": "[Hf with 3 Cl] + SiCl₄ → [Hf with 4 Cl] + SiFCl₃. With 4 Cl, 1 of the surface's own F has gone to a new site, and that state's energy includes this, on which the methods can differ much. By a learned potential, the surface with 4 Cl on its Hf atom and 4 F fewer is metastable by about 0.7 eV. This slab ends otherwise than ZrF₄'s of the same face, with two terminal F on the site for one, so their difference isn't the element's.", "HSE06-D3(BJ)": 0.31, "rev-vdW-DF2": 0.29, "RPBE": 0.48}, {"member": "HfF₄(100)", "note": "[Hf with 3 Cl] + SiCl₄ → [Hf with 4 Cl] + SiFCl₃. With 4 Cl, a ligand is mainly bonded to a neighbouring Hf atom. By a learned potential, the surface with 4 Cl on its Hf atom and 4 F fewer is metastable by about 0.6 eV.", "r²SCAN+rVV10": 0.29, "HSE06-D3(BJ)": 0.26, "rev-vdW-DF2": 0.3, "ωB97M-V": 0.31}, {"member": "HfF₄(100) with one added HfF₄ unit", "note": "[Hf with 3 Cl] + SiCl₄ → [Hf with 4 Cl] + SiFCl₃. It starts from a rebuilt surface, 0.09 eV below the prepared one in r²SCAN+rVV10, in which the Hf atom has 6 F as neighbours. HSE06-D3(BJ), rev-vdW-DF2 and above all RPBE put the prepared surface below the rebuilt one, which shifts their values wherever only one side is rebuilt. With 4 Cl, the Hf atom has moved 2.0 Å from its place in the rebuilt surface. With 4 Cl, a ligand is mainly bonded to a neighbouring Hf atom.", "r²SCAN+rVV10": -0.12, "HSE06-D3(BJ)": -0.15, "rev-vdW-DF2": -0.14, "RPBE": -0.09, "ωB97M-V": -0.16}, {"member": "InF₃(01-12)", "note": "[In with 2 Cl] + SiCl₄ → [In with 3 Cl] + SiFCl₃. With 3 Cl, 1 Cl lies under the surface, and no way there was calculated. So that state's energy isn't that of binding on top. By a learned potential, the surface with 3 Cl on its In atom and 3 F fewer is metastable by about 0.4 eV.", "r²SCAN+rVV10": -0.44, "RPBE": -0.2, "ωB97M-V": -0.48}, {"member": "LaF₃(0001)", "note": "[La with 2 Cl] + SiCl₄ → [La with 3 Cl] + SiFCl₃.", "r²SCAN+rVV10": -0.66, "HSE06-D3(BJ)": -0.7, "ωB97M-V": -0.7}, {"member": "LiF(100)", "note": "[surface] + SiCl₄ → [Li with 1 Cl] + SiFCl₃.", "r²SCAN+rVV10": -0.25, "RPBE": -0.01, "ωB97M-V": -0.27}, {"member": "MgF₂(110)", "note": "No reliable value was found."}, {"member": "NiF₂(110)", "note": "No reliable value was found."}, {"member": "ScF₃(100) at its fivefold site", "note": "[Sc with 2 Cl] + SiCl₄ → [Sc with 3 Cl] + SiFCl₃. By a learned potential, the surface with 3 Cl on its Sc atom and 3 F fewer is metastable by about 0.4 eV. Its own record lists a doubt.", "r²SCAN+rVV10": -0.08, "HSE06-D3(BJ)": 0.06, "rev-vdW-DF2": 0.1, "ωB97M-V": -0.07}, {"member": "ScF₃(100) at its sixfold site", "note": "[Sc with 2 Cl] + SiCl₄ → [Sc with 3 Cl] + SiFCl₃. By a learned potential, the surface with 3 Cl on its Sc atom and 3 F fewer is metastable by about 0.4 eV. Its own record lists a doubt.", "r²SCAN+rVV10": 0.06, "HSE06-D3(BJ)": 0.08, "rev-vdW-DF2": 0.16, "RPBE": 0.4, "ωB97M-V": 0.12}, {"member": "SnF₄(001)", "note": "[Sn with 3 Cl] + SiCl₄ → [Sn with 4 Cl] + SiFCl₃. With 3 Cl, 1 Cl lies under the surface, and no way there was calculated. So that state's energy isn't that of binding on top. With 4 Cl, 1 Cl lies under the surface, and no way there was calculated. So that state's energy isn't that of binding on top. By a learned potential, the surface with 3 Cl on its Sn atom and 3 F fewer is metastable by about 0.8 eV.", "RPBE": -0.35, "ωB97M-V": -0.13}, {"member": "YF₃(010)", "note": "[Y with 2 Cl] + SiCl₄ → [Y with 3 Cl] + SiFCl₃. With 2 Cl, a ligand is mainly bonded to a neighbouring Y atom. With 3 Cl, a ligand is mainly bonded to a neighbouring Y atom.", "r²SCAN+rVV10": -0.4, "rev-vdW-DF2": -0.29, "RPBE": -0.09, "ωB97M-V": -0.42}, {"member": "YF₃(010) with one added YF₃ unit", "note": "[Y with 2 Cl] + SiCl₄ → [Y with 3 Cl] + SiFCl₃. By a learned potential, the surface with 3 Cl on its Y atom and 3 F fewer is metastable by about 0.3 eV.", "r²SCAN+rVV10": -0.28, "HSE06-D3(BJ)": -0.29, "RPBE": 0.04, "ωB97M-V": -0.31}, {"member": "ZnF₂(101)", "note": "[Zn with 1 Cl] + SiCl₄ → [Zn with 2 Cl] + SiFCl₃.", "r²SCAN+rVV10": -0.81, "HSE06-D3(BJ)": -0.82, "rev-vdW-DF2": -0.77, "RPBE": -0.59, "ωB97M-V": -0.81}, {"member": "ZnF₂(110)", "note": "[Zn with 1 Cl] + SiCl₄ → [Zn with 2 Cl] + SiFCl₃.", "r²SCAN+rVV10": -0.85, "HSE06-D3(BJ)": -0.82, "rev-vdW-DF2": -0.74, "ωB97M-V": -0.79}, {"member": "ZnF₂(110) with one added ZnF₂ unit", "note": "[Zn with 1 Cl] + SiCl₄ → [Zn with 2 Cl] + SiFCl₃.", "HSE06-D3(BJ)": -0.88, "rev-vdW-DF2": -0.82, "RPBE": -0.68}, {"member": "amorphous AlF₃", "note": "[Al with 2 Cl] + SiCl₄ → [Al with 3 Cl] + SiFCl₃. By a learned potential, the surface with 3 Cl on its Al atom and 3 F fewer is metastable by about 0.4 eV. Its own record lists a doubt.", "r²SCAN+rVV10": 0.37, "HSE06-D3(BJ)": 0.31, "rev-vdW-DF2": 0.38, "RPBE": 0.52}, {"member": "amorphous AlOF", "note": "No reliable value was found."}, {"member": "amorphous Al₂O₃ with 7.2 F per nm²", "note": "[Al with 2 Cl] + SiCl₄ → [Al with 3 Cl] + SiFCl₃. With 3 Cl, the Al atom has moved 2.5 Å from its site. By DFT, the surface with 3 Cl on its Al atom and 3 F fewer is metastable by about 0.5 eV. The whole face can rebuild to a lower form. Its own record lists a doubt.", "r²SCAN+rVV10": 0.25, "HSE06-D3(BJ)": 0.26, "rev-vdW-DF2": 0.25, "RPBE": 0.35, "ωB97M-V": 0.15}, {"member": "amorphous GaF₃", "note": "[Ga with 2 Cl] + SiCl₄ → [Ga with 3 Cl] + SiFCl₃. Its own record lists a doubt.", "rev-vdW-DF2": -0.44, "RPBE": -0.16}, {"member": "amorphous HfF₄", "note": "[Hf with 3 Cl] + SiCl₄ → [Hf with 4 Cl] + SiFCl₃. By a learned potential, the surface with 4 Cl on its Hf atom and 4 F fewer is metastable by about 0.6 eV. Its own record lists a doubt.", "r²SCAN+rVV10": 0.26, "HSE06-D3(BJ)": 0.26, "rev-vdW-DF2": 0.25, "RPBE": 0.42, "ωB97M-V": 0.26}, {"member": "amorphous HfOF₂", "note": "[Hf with 3 Cl] + SiCl₄ → [Hf with 4 Cl] + SiFCl₃. It starts from a rebuilt surface, 0.24 eV below the prepared one in r²SCAN+rVV10, in which the Hf atom has moved 2.1 Å and has 6 F and 1 O as neighbours. With 3 Cl, 1 of the surface's own F has gone to a new site, and that state's energy includes this, on which the methods can differ much. Its own record lists a doubt.", "r²SCAN+rVV10": -0.01, "HSE06-D3(BJ)": 0.0, "rev-vdW-DF2": 0.09, "ωB97M-V": -0.07}, {"member": "amorphous HfO₂ with 6.7 F per nm²", "note": "[Hf with 3 Cl] + SiCl₄ → [Hf with 4 Cl] + SiFCl₃. It starts from a rebuilt surface, 0.21 eV below the prepared one in r²SCAN+rVV10, in which the Hf atom has 5 F and 1 O as neighbours. An O and an F beside that atom have traded sites. With 4 Cl, 1 of the surface's own O has changed site. That state's energy includes this, on which the methods can differ much. By a learned potential, the surface with 4 Cl on its Hf atom and 4 F fewer is metastable by about 0.4 eV. The whole face can rebuild to a lower form. Its own record lists a doubt.", "r²SCAN+rVV10": -0.02, "HSE06-D3(BJ)": -0.04, "rev-vdW-DF2": 0.07, "RPBE": 0.56, "ωB97M-V": -0.16}, {"member": "amorphous ZrF₄", "note": "[Zr with 3 Cl] + SiCl₄ → [Zr with 4 Cl] + SiFCl₃. With 4 Cl, the Zr atom has moved 3.0 Å from its site, and is already partly removed. By a learned potential, the surface with 4 Cl on its Zr atom and 4 F fewer is metastable by about 0.3 eV. Its own record lists a doubt.", "HSE06-D3(BJ)": -0.05, "rev-vdW-DF2": -0.09, "ωB97M-V": 0.28}, {"member": "fluorinated MgO(111), with 13.1 F per nm²", "note": "[Mg with 1 Cl] + SiCl₄ → [Mg with 2 Cl] + SiFCl₃. Its own record lists a doubt.", "r²SCAN+rVV10": 0.33, "HSE06-D3(BJ)": 0.21, "RPBE": 0.6, "ωB97M-V": 0.28}, {"member": "fluorinated anatase TiO₂(101), with 10.3 F per nm²", "note": "[Ti with 3 Cl] + SiCl₄ → [Ti with 4 Cl] + SiFCl₃. With 3 Cl, 1 of the surface's own O has changed site. That state's energy includes this, on which the methods can differ much. With 3 Cl, the Ti atom has moved 3.9 Å from its site, and is already partly removed. With 4 Cl, 1 of the surface's own O has changed site. That state's energy includes this, on which the methods can differ much. With 4 Cl, the Ti atom has moved 3.9 Å from its site, and is already partly removed. By a learned potential, the surface with 3 Cl on its Ti atom and 3 F fewer is metastable by about 1.5 eV.", "r²SCAN+rVV10": -0.22, "HSE06-D3(BJ)": -0.29, "rev-vdW-DF2": -0.2, "RPBE": -0.06, "ωB97M-V": -0.2}, {"member": "fluorinated bixbyite In₂O₃(111), with 3.4 F per nm²", "note": "[In with 2 Cl] + SiCl₄ → [In with 3 Cl] + SiFCl₃. By a learned potential, the surface with 3 Cl on its In atom and 3 F fewer is metastable by about 0.6 eV.", "r²SCAN+rVV10": -0.82, "HSE06-D3(BJ)": -0.92, "rev-vdW-DF2": -0.76, "RPBE": -0.54, "ωB97M-V": -0.85}, {"member": "fluorinated bixbyite Y₂O₃(111), with 3.1 F per nm²", "note": "[Y with 2 Cl] + SiCl₄ → [Y with 3 Cl] + SiFCl₃. By a learned potential, the surface with 3 Cl on its Y atom and 3 F fewer is metastable by about 1.0 eV.", "HSE06-D3(BJ)": -0.5, "RPBE": -0.17, "ωB97M-V": -0.44}, {"member": "fluorinated monoclinic HfO₂(-111), with 18.3 F per nm²", "note": "[Hf with 3 Cl] + SiCl₄ → [Hf with 4 Cl] + SiFCl₃. It starts from a rebuilt surface, 1.19 eV below the prepared one in r²SCAN+rVV10, in which the Hf atom has already come out onto the surface, 6.3 Å from its site, and has 6 F as neighbours. An O and an F have also traded sites 8 Å from that atom, which gives 0.2 eV of that gain. The whole face can rebuild to a lower form. Its own record lists a doubt.", "r²SCAN+rVV10": -0.02, "HSE06-D3(BJ)": -0.07, "rev-vdW-DF2": 0.0, "RPBE": 0.14, "ωB97M-V": -0.04}, {"member": "fluorinated monoclinic ZrO₂(-111), with 18.0 F per nm²", "note": "[Zr with 3 Cl] + SiCl₄ → [Zr with 4 Cl] + SiFCl₃. It starts from a rebuilt surface, 0.85 eV below the prepared one in r²SCAN+rVV10, in which the Zr atom has already come out onto the surface, 6.4 Å from its site, and has 6 F as neighbours. An O and an F have also traded sites 8 Å from that atom, which gives 0.2 eV of that gain. The whole face can rebuild to a lower form. Its own record lists a doubt.", "r²SCAN+rVV10": -0.06, "HSE06-D3(BJ)": -0.09, "rev-vdW-DF2": -0.02, "RPBE": 0.13, "ωB97M-V": -0.05}, {"member": "fluorinated rutile SnO₂(110), with 9.3 F per nm²", "note": "[Sn with 3 Cl] + SiCl₄ → [Sn with 4 Cl] + SiFCl₃. With 3 Cl, 1 of the surface's own O has changed site. That state's energy includes this, on which the methods can differ much. With 3 Cl, the Sn atom has moved 2.7 Å from its site, and is already partly removed. With 4 Cl, the Sn atom has moved 3.1 Å from its site, and is already partly removed. By a learned potential, the surface with 4 Cl on its Sn atom and 4 F fewer is metastable by about 3.6 eV. Its own record lists a doubt.", "r²SCAN+rVV10": 0.35, "HSE06-D3(BJ)": 0.27, "rev-vdW-DF2": 0.21, "RPBE": 0.28}, {"member": "fluorinated wurtzite ZnO(10-10), with 11.9 F per nm²", "note": "[Zn with 1 Cl] + SiCl₄ → [Zn with 2 Cl] + SiFCl₃. The whole face can rebuild to a lower form.", "r²SCAN+rVV10": -0.98, "HSE06-D3(BJ)": -0.99, "rev-vdW-DF2": -0.91, "RPBE": -0.76, "ωB97M-V": -0.96}, {"member": "fluorinated α-Al₂O₃(0001), with 10.2 F per nm²", "note": "[Al with 2 Cl] + SiCl₄ → [Al with 3 Cl] + SiFCl₃. It starts from a rebuilt surface, 0.97 eV below the prepared one in r²SCAN+rVV10, in which the Al atom has moved 5.5 Å and has 3 F and 3 O as neighbours. With 3 Cl, 1 of the surface's own F has gone to a new site, and that state's energy includes this, on which the methods can differ much. By a learned potential, the surface with 3 Cl on its Al atom and 3 F fewer is metastable by about 0.3 eV. Its own record lists a doubt.", "r²SCAN+rVV10": 0.14, "HSE06-D3(BJ)": 0.04, "RPBE": 0.09, "ωB97M-V": 0.12}, {"member": "fluorinated α-Al₂O₃(0001), with 15.3 F per nm²", "note": "[Al with 2 Cl] + SiCl₄ → [Al with 3 Cl] + SiFCl₃. By a learned potential, the surface with 3 Cl on its Al atom and 3 F fewer is metastable by about 0.2 eV. Its own record lists a doubt.", "HSE06-D3(BJ)": 0.76, "rev-vdW-DF2": 0.87, "ωB97M-V": 0.81}, {"member": "fluorinated β-Ga₂O₃(010), with 11.6 F per nm²", "note": "[Ga with 2 Cl] + SiCl₄ → [Ga with 3 Cl] + SiFCl₃. With 3 Cl, the Ga atom has moved 5.1 Å from its site, and is already partly removed. By a learned potential, the surface with 3 Cl on its Ga atom and 3 F fewer is metastable by about 1.0 eV. The whole face can rebuild to a lower form.", "r²SCAN+rVV10": 0.06, "HSE06-D3(BJ)": -0.17, "rev-vdW-DF2": -0.17, "RPBE": -0.67, "ωB97M-V": 0.04}, {"member": "α-AlF₃(01-12) at its fivefold site", "note": "[Al with 2 Cl] + SiCl₄ → [Al with 3 Cl] + SiFCl₃. With 3 Cl, 1 Cl lies under the surface, and no way there was calculated. So that state's energy isn't that of binding on top. By a learned potential, the surface with 3 Cl on its Al atom and 3 F fewer is metastable by about 1.4 eV.", "r²SCAN+rVV10": 1.04, "rev-vdW-DF2": 0.98, "ωB97M-V": 0.96}, {"member": "α-AlF₃(01-12) at its sixfold site", "note": "[Al with 2 Cl] + SiCl₄ → [Al with 3 Cl] + SiFCl₃. With 3 Cl, 1 Cl lies under the surface, and no way there was calculated. So that state's energy isn't that of binding on top. By a learned potential, the surface with 3 Cl on its Al atom and 3 F fewer is metastable by about 0.9 eV.", "r²SCAN+rVV10": 0.79, "HSE06-D3(BJ)": 0.63, "rev-vdW-DF2": 0.68, "RPBE": 0.58, "ωB97M-V": 0.71}, {"member": "α-AlF₃(01-12) with one added AlF₃ unit", "note": "[Al with 2 Cl] + SiCl₄ → [Al with 3 Cl] + SiFCl₃. With 2 Cl, the Al atom has moved 3.6 Å from its site. With 3 Cl, the Al atom has moved 3.0 Å from its site. By a learned potential, the surface with 2 Cl on its Al atom and 2 F fewer is metastable by about 0.2 eV.", "r²SCAN+rVV10": -0.02, "HSE06-D3(BJ)": -0.07, "rev-vdW-DF2": 0.0, "RPBE": 0.08, "ωB97M-V": -0.04}, {"member": "α-AlF₃(11-20)", "note": "No reliable value was found."}, {"member": "β-PbF₂(111)", "note": "[Pb with 1 Cl] + SiCl₄ → [Pb with 2 Cl] + SiFCl₃. With 1 Cl, 1 of the surface's own F has gone to a new site, and that state's energy includes this, on which the methods can differ much. With 2 Cl, 1 of the surface's own F has gone to a new site, and that state's energy includes this, on which the methods can differ much. With a first anionic ligand this site rebuilds locally, which in three cases gained only 0.1 to 0.2 eV in r²SCAN+rVV10. The other methods probably differ mostly over that, and not over the exchange. The vacancy rebuilds likewise. The whole face can rebuild to a lower form. Its own record lists a doubt.", "r²SCAN+rVV10": -0.83, "HSE06-D3(BJ)": -0.92, "rev-vdW-DF2": -0.78, "ωB97M-V": -0.83}, {"member": "β-ZrF₄(-111)", "note": "[Zr with 3 Cl] + SiCl₄ → [Zr with 4 Cl] + SiFCl₃. By a learned potential, the surface with 4 Cl on its Zr atom and 4 F fewer is metastable by about 0.4 eV.", "r²SCAN+rVV10": 0.21, "HSE06-D3(BJ)": 0.28, "RPBE": 0.8}, {"member": "β-ZrF₄(100)", "note": "[Zr with 3 Cl] + SiCl₄ → [Zr with 4 Cl] + SiFCl₃. By a learned potential, the surface with 4 Cl on its Zr atom and 4 F fewer is metastable by about 0.6 eV.", "r²SCAN+rVV10": 0.26, "rev-vdW-DF2": 0.28, "RPBE": 0.45, "ωB97M-V": 0.3}, {"member": "β-ZrF₄(100) with one added ZrF₄ unit", "note": "[Zr with 3 Cl] + SiCl₄ → [Zr with 4 Cl] + SiFCl₃. It starts from a rebuilt surface, 0.06 eV below the prepared one in r²SCAN+rVV10, in which the Zr atom has 6 F as neighbours. HSE06-D3(BJ), rev-vdW-DF2 and above all RPBE put the prepared surface below the rebuilt one, which shifts their values wherever only one side is rebuilt. With 4 Cl, the Zr atom has moved 2.0 Å from its place in the rebuilt surface. With 4 Cl, a ligand is mainly bonded to a neighbouring Zr atom.", "r²SCAN+rVV10": -0.12, "rev-vdW-DF2": -0.12, "RPBE": -0.05, "ωB97M-V": -0.12}]}, {"quantity": "the energy for the atom to leave with its ligands, in eV", "methods_and_checks": ["A model of a step in thermal atomic layer etching. Materials and reagents are varied systematically, so this pair needn't be a known or workable etch. Each value is the energy of its equation's right side less the left, so a large positive one is a very unfavourable step. What isn't in square brackets is a gas. Each gas is the one written molecule, though some would condense or form dimers, as those of Al and Ga do strongly. Plane-wave PAW DFT, with no zero-point terms. Learned potentials proposed the structures, r²SCAN+rVV10 converged them, and any other method is a single point on those. RPBE has no dispersion term, so can put a state that dispersion binds, as it does a large adsorbed molecule, far too high. This sort missed our check against the temperatures at which chlorosilanes and TiCl₄ begin to etch fluoride powders, which tests only an order. Over 17 cases, the energy of an atom's whole removal from one flat face in r²SCAN+rVV10 put 28 of 38 like pairs (74%) in the measured order, where the mark was 75% and chance gives 50%. Those cases rest on seven slabs, and no other ligand or sort of surface was tested. With two or more ligands on the atom, one search alone can miss a far lower form. "], "members": [{"member": "BaF₂(111)", "note": "[Ba with 2 Cl] → [vacancy] + BaCl₂.", "r²SCAN+rVV10": 5.98, "HSE06-D3(BJ)": 6.05, "rev-vdW-DF2": 5.54, "RPBE": 4.11, "ωB97M-V": 6.2}, {"member": "CaF₂(111)", "note": "[Ca with 2 Cl] → [vacancy] + CaCl₂.", "r²SCAN+rVV10": 6.39, "HSE06-D3(BJ)": 6.43, "rev-vdW-DF2": 5.8, "RPBE": 4.31, "ωB97M-V": 6.44}, {"member": "CdF₂(111)", "note": "[Cd with 2 Cl] → [vacancy] + CdCl₂.", "r²SCAN+rVV10": 4.61, "HSE06-D3(BJ)": 4.15, "rev-vdW-DF2": 3.65, "RPBE": 1.89, "ωB97M-V": 4.47}, {"member": "CoF₂(110)", "note": "[Co with 2 Cl] → [vacancy] + CoCl₂. In r²SCAN+rVV10 the vacancy can heal by 0.5 eV. HSE06-D3(BJ), RPBE and rev-vdW-DF2 are less sure here. Its own record lists a doubt.", "r²SCAN+rVV10": 4.2, "HSE06-D3(BJ)": 3.88, "rev-vdW-DF2": 3.13, "RPBE": 1.27}, {"member": "CrF₃(01-12) at its fivefold site", "note": "[Cr with 3 Cl] → [vacancy] + CrCl₃. By a learned potential, the surface with 3 Cl on its Cr atom and 3 F fewer is metastable by about 0.8 eV. In r²SCAN+rVV10 the vacancy can heal by 1.5 eV. HSE06-D3(BJ) and rev-vdW-DF2 are less sure here. Its own record lists a doubt. ", "r²SCAN+rVV10": 5.38, "HSE06-D3(BJ)": 4.06, "rev-vdW-DF2": 4.06, "RPBE": 1.37}, {"member": "FeF₃(01-12) at its fivefold site", "note": "[Fe with 3 Cl] → [vacancy] + FeCl₃. With 3 Cl, 1 Cl lies under the surface, and no way there was calculated. So that state's energy isn't that of binding on top. By a learned potential, the surface with 3 Cl on its Fe atom and 3 F fewer is metastable by about 0.3 eV. In r²SCAN+rVV10 the vacancy can heal by 0.5 eV. HSE06-D3(BJ) is less sure here.", "r²SCAN+rVV10": 3.48, "HSE06-D3(BJ)": 2.69, "rev-vdW-DF2": 2.45, "ωB97M-V": 3.54}, {"member": "GaF₃(01-12) at its fivefold site", "note": "[Ga with 3 Cl] → [vacancy] + GaCl₃. With 3 Cl, the Ga atom has moved 3.3 Å from its site, and is already partly removed. By a learned potential, the surface with 3 Cl on its Ga atom and 3 F fewer is metastable by about 1.3 eV. In r²SCAN+rVV10 the vacancy can heal by 1.1 eV.", "r²SCAN+rVV10": 2.68, "HSE06-D3(BJ)": 2.34, "rev-vdW-DF2": 2.06, "RPBE": 0.7, "ωB97M-V": 2.53}, {"member": "GaF₃(01-12) at its sixfold site", "note": "[Ga with 3 Cl] → [vacancy] + GaCl₃. By a learned potential, the surface with 3 Cl on its Ga atom and 3 F fewer is metastable by about 0.8 eV. In r²SCAN+rVV10 the vacancy can heal by 1.0 eV.", "r²SCAN+rVV10": 2.94, "HSE06-D3(BJ)": 2.5, "rev-vdW-DF2": 2.11, "RPBE": -0.06, "ωB97M-V": 2.71}, {"member": "GaF₃(01-12) with one added GaF₃ unit", "note": "[Ga with 3 Cl] → [vacancy] + GaCl₃.", "r²SCAN+rVV10": 2.31, "HSE06-D3(BJ)": 1.98, "rev-vdW-DF2": 1.7, "RPBE": 0.26, "ωB97M-V": 2.18}, {"member": "HfF₄(-111)", "note": "[Hf with 4 Cl] → [vacancy] + HfCl₄. With 4 Cl, 1 of the surface's own F has gone to a new site, and that state's energy includes this, on which the methods can differ much. By a learned potential, the surface with 4 Cl on its Hf atom and 4 F fewer is metastable by about 0.7 eV. This slab ends otherwise than ZrF₄'s of the same face, with two terminal F on the site for one, so their difference isn't the element's.", "r²SCAN+rVV10": 1.89, "HSE06-D3(BJ)": 1.89, "rev-vdW-DF2": 1.43, "RPBE": -0.17, "ωB97M-V": 1.97}, {"member": "HfF₄(100)", "note": "[Hf with 4 Cl] → [vacancy] + HfCl₄. With 4 Cl, a ligand is mainly bonded to a neighbouring Hf atom. By a learned potential, the surface with 4 Cl on its Hf atom and 4 F fewer is metastable by about 0.6 eV.", "r²SCAN+rVV10": 2.38, "HSE06-D3(BJ)": 2.12, "rev-vdW-DF2": 1.51, "RPBE": -0.99, "ωB97M-V": 2.49}, {"member": "HfF₄(100) with one added HfF₄ unit", "note": "[Hf with 4 Cl] → [vacancy] + HfCl₄. It starts from a rebuilt surface, 0.09 eV below the prepared one in r²SCAN+rVV10, in which the Hf atom has 6 F as neighbours. HSE06-D3(BJ), rev-vdW-DF2 and above all RPBE put the prepared surface below the rebuilt one, which shifts their values wherever only one side is rebuilt. With 4 Cl, the Hf atom has moved 2.0 Å from its place in the rebuilt surface. With 4 Cl, a ligand is mainly bonded to a neighbouring Hf atom.", "r²SCAN+rVV10": 1.63, "HSE06-D3(BJ)": 1.41, "rev-vdW-DF2": 1.08, "RPBE": -0.63, "ωB97M-V": 1.77}, {"member": "InF₃(01-12)", "note": "[In with 3 Cl] → [vacancy] + InCl₃. With 3 Cl, 1 Cl lies under the surface, and no way there was calculated. So that state's energy isn't that of binding on top. By a learned potential, the surface with 3 Cl on its In atom and 3 F fewer is metastable by about 0.4 eV.", "r²SCAN+rVV10": 3.2, "HSE06-D3(BJ)": 2.87, "rev-vdW-DF2": 2.42, "RPBE": 0.58, "ωB97M-V": 3.04}, {"member": "LaF₃(0001)", "note": "[La with 3 Cl] → [vacancy] + LaCl₃.", "r²SCAN+rVV10": 6.86, "HSE06-D3(BJ)": 6.67, "rev-vdW-DF2": 5.91, "RPBE": 3.08, "ωB97M-V": 7.21}, {"member": "LiF(100)", "note": "[Li with 1 Cl] → [vacancy] + LiCl.", "r²SCAN+rVV10": 3.49, "HSE06-D3(BJ)": 3.71, "rev-vdW-DF2": 3.15, "RPBE": 2.49, "ωB97M-V": 3.44}, {"member": "MgF₂(110)", "note": "[Mg with 2 Cl] → [vacancy] + MgCl₂. By a learned potential, the surface with 2 Cl on its Mg atom and 2 F fewer is metastable by about 0.5 eV. In r²SCAN+rVV10 the vacancy can heal by 1.0 eV.", "r²SCAN+rVV10": 4.67, "HSE06-D3(BJ)": 4.56, "rev-vdW-DF2": 3.9, "RPBE": 2.41, "ωB97M-V": 4.49}, {"member": "NiF₂(110)", "note": "No reliable value was found."}, {"member": "ScF₃(100) at its fivefold site", "note": "[Sc with 3 Cl] → [vacancy] + ScCl₃. By a learned potential, the surface with 3 Cl on its Sc atom and 3 F fewer is metastable by about 0.4 eV. In r²SCAN+rVV10 the vacancy can heal by 0.5 eV. Its own record lists a doubt.", "r²SCAN+rVV10": 4.86, "HSE06-D3(BJ)": 5.12, "rev-vdW-DF2": 4.36, "RPBE": 3.2, "ωB97M-V": 5.0}, {"member": "ScF₃(100) at its sixfold site", "note": "[Sc with 3 Cl] → [vacancy] + ScCl₃. By a learned potential, the surface with 3 Cl on its Sc atom and 3 F fewer is metastable by about 0.4 eV. Its own record lists a doubt.", "r²SCAN+rVV10": 4.28, "HSE06-D3(BJ)": 4.67, "rev-vdW-DF2": 3.89, "RPBE": 2.91, "ωB97M-V": 4.34}, {"member": "SnF₄(001)", "note": "[Sn with 4 Cl] → [vacancy] + SnCl₄. With 4 Cl, 1 Cl lies under the surface, and no way there was calculated. So that state's energy isn't that of binding on top. By a learned potential, the surface with 4 Cl on its Sn atom and 4 F fewer is metastable by about 0.3 eV.", "r²SCAN+rVV10": 2.08, "HSE06-D3(BJ)": 1.87, "rev-vdW-DF2": 1.3, "RPBE": -0.67, "ωB97M-V": 1.82}, {"member": "YF₃(010)", "note": "[Y with 3 Cl] → [vacancy] + YCl₃. With 3 Cl, a ligand is mainly bonded to a neighbouring Y atom.", "r²SCAN+rVV10": 6.31, "HSE06-D3(BJ)": 5.89, "rev-vdW-DF2": 5.39, "RPBE": 2.78, "ωB97M-V": 6.52}, {"member": "YF₃(010) with one added YF₃ unit", "note": "[Y with 3 Cl] → [vacancy] + YCl₃. By a learned potential, the surface with 3 Cl on its Y atom and 3 F fewer is metastable by about 0.3 eV.", "r²SCAN+rVV10": 2.99, "HSE06-D3(BJ)": 2.95, "rev-vdW-DF2": 2.53, "RPBE": 1.01, "ωB97M-V": 2.99}, {"member": "ZnF₂(101)", "note": "[Zn with 2 Cl] → [vacancy] + ZnCl₂.", "r²SCAN+rVV10": 3.08, "HSE06-D3(BJ)": 2.91, "rev-vdW-DF2": 2.46, "RPBE": 1.2, "ωB97M-V": 2.93}, {"member": "ZnF₂(110)", "note": "[Zn with 2 Cl] → [vacancy] + ZnCl₂. In r²SCAN+rVV10 the vacancy can heal by 0.7 eV.", "r²SCAN+rVV10": 3.27, "HSE06-D3(BJ)": 2.82, "rev-vdW-DF2": 2.43, "RPBE": 0.66, "ωB97M-V": 3.06}, {"member": "ZnF₂(110) with one added ZnF₂ unit", "note": "[Zn with 2 Cl] → [vacancy] + ZnCl₂.", "r²SCAN+rVV10": 1.98, "HSE06-D3(BJ)": 1.68, "rev-vdW-DF2": 1.35, "RPBE": 0.06, "ωB97M-V": 1.82}, {"member": "amorphous AlF₃", "note": "[Al with 3 Cl] → [vacancy] + AlCl₃. By a learned potential, the surface with 3 Cl on its Al atom and 3 F fewer is metastable by about 0.4 eV. Its own record lists a doubt.", "r²SCAN+rVV10": 3.34, "HSE06-D3(BJ)": 3.09, "rev-vdW-DF2": 2.79, "RPBE": 1.24, "ωB97M-V": 3.26}, {"member": "amorphous AlOF", "note": "No reliable value was found."}, {"member": "amorphous Al₂O₃ with 7.2 F per nm²", "note": "[Al with 3 Cl] → [vacancy] + AlCl₃. With 3 Cl, the Al atom has moved 2.5 Å from its site. By DFT, the surface with 3 Cl on its Al atom and 3 F fewer is metastable by about 0.5 eV. The whole face can rebuild to a lower form. Its own record lists a doubt.", "r²SCAN+rVV10": 2.56, "HSE06-D3(BJ)": 2.64, "rev-vdW-DF2": 2.18, "RPBE": 1.03, "ωB97M-V": 2.58}, {"member": "amorphous GaF₃", "note": "[Ga with 3 Cl] → [vacancy] + GaCl₃. In r²SCAN+rVV10 the vacancy can heal by 0.1 eV. Its own record lists a doubt.", "r²SCAN+rVV10": 2.37, "HSE06-D3(BJ)": 2.09, "rev-vdW-DF2": 1.8, "RPBE": 0.54, "ωB97M-V": 2.25}, {"member": "amorphous HfF₄", "note": "[Hf with 4 Cl] → [vacancy] + HfCl₄. By a learned potential, the surface with 4 Cl on its Hf atom and 4 F fewer is metastable by about 0.6 eV. Its own record lists a doubt.", "r²SCAN+rVV10": 2.08, "HSE06-D3(BJ)": 1.97, "rev-vdW-DF2": 1.45, "ωB97M-V": 2.2}, {"member": "amorphous HfOF₂", "note": "[Hf with 4 Cl] → [vacancy] + HfCl₄. It starts from a rebuilt surface, 0.24 eV below the prepared one in r²SCAN+rVV10, in which the Hf atom has moved 2.1 Å and has 6 F and 1 O as neighbours. Its own record lists a doubt.", "r²SCAN+rVV10": 2.49, "HSE06-D3(BJ)": 2.21, "rev-vdW-DF2": 1.68, "ωB97M-V": 2.7}, {"member": "amorphous HfO₂ with 6.7 F per nm²", "note": "[Hf with 4 Cl] → [vacancy] + HfCl₄. It starts from a rebuilt surface, 0.21 eV below the prepared one in r²SCAN+rVV10, in which the Hf atom has 5 F and 1 O as neighbours. An O and an F beside that atom have traded sites. With 4 Cl, 1 of the surface's own O has changed site. That state's energy includes this, on which the methods can differ much. Around the vacancy, 1 of the surface's own O has changed site. That state's energy includes this, on which the methods can differ much. By a learned potential, the surface with 4 Cl on its Hf atom and 4 F fewer is metastable by about 0.4 eV. The whole face can rebuild to a lower form. Its own record lists a doubt.", "r²SCAN+rVV10": 4.06, "HSE06-D3(BJ)": 4.11, "rev-vdW-DF2": 3.26, "RPBE": 1.02, "ωB97M-V": 4.39}, {"member": "amorphous ZrF₄", "note": "[Zr with 4 Cl] → [vacancy] + ZrCl₄. With 4 Cl, the Zr atom has moved 3.0 Å from its site, and is already partly removed. By a learned potential, the surface with 4 Cl on its Zr atom and 4 F fewer is metastable by about 0.3 eV. Its own record lists a doubt.", "HSE06-D3(BJ)": 1.64, "rev-vdW-DF2": 1.27, "RPBE": 0.08, "ωB97M-V": 1.6}, {"member": "fluorinated MgO(111), with 13.1 F per nm²", "note": "[Mg with 2 Cl] → [vacancy] + MgCl₂. Its own record lists a doubt.", "r²SCAN+rVV10": 5.15, "HSE06-D3(BJ)": 5.45, "rev-vdW-DF2": 4.37, "RPBE": 2.77, "ωB97M-V": 5.08}, {"member": "fluorinated anatase TiO₂(101), with 10.3 F per nm²", "note": "[Ti with 4 Cl] → [vacancy] + TiCl₄. With 4 Cl, 1 of the surface's own O has changed site. That state's energy includes this, on which the methods can differ much. With 4 Cl, the Ti atom has moved 3.9 Å from its site, and is already partly removed. Around the vacancy, 1 of the surface's own O has changed site. That state's energy includes this, on which the methods can differ much. By a learned potential, the surface with 4 Cl on its Ti atom and 4 F fewer is metastable by about 1.4 eV.", "r²SCAN+rVV10": 1.96, "HSE06-D3(BJ)": 2.21, "rev-vdW-DF2": 1.54, "RPBE": -0.08, "ωB97M-V": 2.02}, {"member": "fluorinated bixbyite In₂O₃(111), with 3.4 F per nm²", "note": "[In with 3 Cl] → [vacancy] + InCl₃. By a learned potential, the surface with 3 Cl on its In atom and 3 F fewer is metastable by about 0.6 eV.", "r²SCAN+rVV10": 5.78, "HSE06-D3(BJ)": 5.65, "rev-vdW-DF2": 4.73, "RPBE": 2.57, "ωB97M-V": 5.88}, {"member": "fluorinated bixbyite Y₂O₃(111), with 3.1 F per nm²", "note": "[Y with 3 Cl] → [vacancy] + YCl₃. By a learned potential, the surface with 3 Cl on its Y atom and 3 F fewer is metastable by about 1.0 eV.", "r²SCAN+rVV10": 8.51, "HSE06-D3(BJ)": 8.61, "rev-vdW-DF2": 7.69, "RPBE": 5.39, "ωB97M-V": 8.85}, {"member": "fluorinated monoclinic HfO₂(-111), with 18.3 F per nm²", "note": "[Hf with 4 Cl] → [vacancy] + HfCl₄. It starts from a rebuilt surface, 1.19 eV below the prepared one in r²SCAN+rVV10, in which the Hf atom has already come out onto the surface, 6.3 Å from its site, and has 6 F as neighbours. An O and an F have also traded sites 8 Å from that atom, which gives 0.2 eV of that gain. The whole face can rebuild to a lower form. Its own record lists a doubt.", "r²SCAN+rVV10": 2.28, "HSE06-D3(BJ)": 2.29, "rev-vdW-DF2": 1.77, "ωB97M-V": 2.45}, {"member": "fluorinated monoclinic ZrO₂(-111), with 18.0 F per nm²", "note": "[Zr with 4 Cl] → [vacancy] + ZrCl₄. It starts from a rebuilt surface, 0.85 eV below the prepared one in r²SCAN+rVV10, in which the Zr atom has already come out onto the surface, 6.4 Å from its site, and has 6 F as neighbours. An O and an F have also traded sites 8 Å from that atom, which gives 0.2 eV of that gain. The whole face can rebuild to a lower form. Its own record lists a doubt.", "r²SCAN+rVV10": 2.22, "HSE06-D3(BJ)": 2.21, "RPBE": 0.23, "ωB97M-V": 2.34}, {"member": "fluorinated rutile SnO₂(110), with 9.3 F per nm²", "note": "[Sn with 4 Cl] → [vacancy] + SnCl₄. With 4 Cl, the Sn atom has moved 3.1 Å from its site, and is already partly removed. By a learned potential, the surface with 4 Cl on its Sn atom and 4 F fewer is metastable by about 3.6 eV. Its own record lists a doubt.", "r²SCAN+rVV10": 1.53, "HSE06-D3(BJ)": 1.64, "rev-vdW-DF2": 1.11, "ωB97M-V": 1.56}, {"member": "fluorinated wurtzite ZnO(10-10), with 11.9 F per nm²", "note": "[Zn with 2 Cl] → [vacancy] + ZnCl₂. Around the vacancy, 1 of the surface's own O has changed site. That state's energy includes this, on which the methods can differ much. The whole face can rebuild to a lower form.", "r²SCAN+rVV10": 2.46, "HSE06-D3(BJ)": 2.39, "rev-vdW-DF2": 1.98, "ωB97M-V": 2.34}, {"member": "fluorinated α-Al₂O₃(0001), with 10.2 F per nm²", "note": "[Al with 3 Cl] → [vacancy] + AlCl₃. It starts from a rebuilt surface, 0.97 eV below the prepared one in r²SCAN+rVV10, in which the Al atom has moved 5.5 Å and has 3 F and 3 O as neighbours. With 3 Cl, 1 of the surface's own F has gone to a new site, and that state's energy includes this, on which the methods can differ much. By a learned potential, the surface with 3 Cl on its Al atom and 3 F fewer is metastable by about 0.3 eV. Its own record lists a doubt.", "r²SCAN+rVV10": 3.82, "HSE06-D3(BJ)": 4.0, "rev-vdW-DF2": 3.45, "RPBE": 2.26, "ωB97M-V": 3.77}, {"member": "fluorinated α-Al₂O₃(0001), with 15.3 F per nm²", "note": "[Al with 3 Cl] → [vacancy] + AlCl₃. By a learned potential, the surface with 3 Cl on its Al atom and 3 F fewer is metastable by about 0.2 eV. Its own record lists a doubt.", "r²SCAN+rVV10": 1.6, "HSE06-D3(BJ)": 1.8, "rev-vdW-DF2": 1.0, "RPBE": -1.31, "ωB97M-V": 1.68}, {"member": "fluorinated β-Ga₂O₃(010), with 11.6 F per nm²", "note": "[Ga with 3 Cl] → [vacancy] + GaCl₃. With 3 Cl, the Ga atom has moved 5.1 Å from its site, and is already partly removed. By a learned potential, the surface with 3 Cl on its Ga atom and 3 F fewer is metastable by about 1.0 eV. In r²SCAN+rVV10 the vacancy can heal by 1.2 eV. The whole face can rebuild to a lower form.", "r²SCAN+rVV10": 3.6, "HSE06-D3(BJ)": 3.44, "rev-vdW-DF2": 3.0, "RPBE": 1.46, "ωB97M-V": 3.56}, {"member": "α-AlF₃(01-12) at its fivefold site", "note": "[Al with 3 Cl] → [vacancy] + AlCl₃. With 3 Cl, 1 Cl lies under the surface, and no way there was calculated. So that state's energy isn't that of binding on top. By a learned potential, the surface with 3 Cl on its Al atom and 3 F fewer is metastable by about 1.4 eV. In r²SCAN+rVV10 the vacancy can heal by 0.7 eV.", "r²SCAN+rVV10": 3.27, "HSE06-D3(BJ)": 2.98, "rev-vdW-DF2": 2.52, "ωB97M-V": 3.2}, {"member": "α-AlF₃(01-12) at its sixfold site", "note": "[Al with 3 Cl] → [vacancy] + AlCl₃. With 3 Cl, 1 Cl lies under the surface, and no way there was calculated. So that state's energy isn't that of binding on top. By a learned potential, the surface with 3 Cl on its Al atom and 3 F fewer is metastable by about 0.9 eV. In r²SCAN+rVV10 the vacancy can heal by 0.8 eV.", "r²SCAN+rVV10": 3.85, "HSE06-D3(BJ)": 3.65, "rev-vdW-DF2": 3.16, "RPBE": 1.31, "ωB97M-V": 3.79}, {"member": "α-AlF₃(01-12) with one added AlF₃ unit", "note": "[Al with 3 Cl] → [vacancy] + AlCl₃. With 3 Cl, the Al atom has moved 3.0 Å from its site.", "r²SCAN+rVV10": 2.88, "HSE06-D3(BJ)": 2.7, "rev-vdW-DF2": 2.37, "RPBE": 1.05, "ωB97M-V": 2.79}, {"member": "α-AlF₃(11-20)", "note": "No reliable value was found."}, {"member": "β-PbF₂(111)", "note": "[Pb with 2 Cl] → [vacancy] + PbCl₂. With 2 Cl, 1 of the surface's own F has gone to a new site, and that state's energy includes this, on which the methods can differ much. With a first anionic ligand this site rebuilds locally, which in three cases gained only 0.1 to 0.2 eV in r²SCAN+rVV10. The other methods probably differ mostly over that, and not over the exchange. The vacancy rebuilds likewise. The whole face can rebuild to a lower form. Its own record lists a doubt.", "r²SCAN+rVV10": 2.75, "HSE06-D3(BJ)": 2.93, "rev-vdW-DF2": 2.74, "RPBE": 1.67, "ωB97M-V": 2.78}, {"member": "β-ZrF₄(-111)", "note": "[Zr with 4 Cl] → [vacancy] + ZrCl₄. By a learned potential, the surface with 4 Cl on its Zr atom and 4 F fewer is metastable by about 0.4 eV.", "r²SCAN+rVV10": 1.53, "HSE06-D3(BJ)": 1.35, "rev-vdW-DF2": 0.81, "RPBE": -1.48}, {"member": "β-ZrF₄(100)", "note": "[Zr with 4 Cl] → [vacancy] + ZrCl₄. By a learned potential, the surface with 4 Cl on its Zr atom and 4 F fewer is metastable by about 0.6 eV.", "r²SCAN+rVV10": 2.24, "HSE06-D3(BJ)": 2.06, "rev-vdW-DF2": 1.45, "RPBE": -1.08, "ωB97M-V": 2.36}, {"member": "β-ZrF₄(100) with one added ZrF₄ unit", "note": "[Zr with 4 Cl] → [vacancy] + ZrCl₄. It starts from a rebuilt surface, 0.06 eV below the prepared one in r²SCAN+rVV10, in which the Zr atom has 6 F as neighbours. HSE06-D3(BJ), rev-vdW-DF2 and above all RPBE put the prepared surface below the rebuilt one, which shifts their values wherever only one side is rebuilt. With 4 Cl, the Zr atom has moved 2.0 Å from its place in the rebuilt surface. With 4 Cl, a ligand is mainly bonded to a neighbouring Zr atom.", "r²SCAN+rVV10": 1.55, "HSE06-D3(BJ)": 1.33, "rev-vdW-DF2": 1.02, "ωB97M-V": 1.63}]}, {"quantity": "the energy of the whole removal from this site, in eV", "methods_and_checks": ["A model of a step in thermal atomic layer etching. Materials and reagents are varied systematically, so this pair needn't be a known or workable etch. Each value is the energy of its equation's right side less the left, so a large positive one is a very unfavourable step. What isn't in square brackets is a gas. Each gas is the one written molecule, though some would condense or form dimers, as those of Al and Ga do strongly. Plane-wave PAW DFT, with no zero-point terms. Learned potentials proposed the structures, r²SCAN+rVV10 converged them, and any other method is a single point on those. RPBE has no dispersion term, so can put a state that dispersion binds, as it does a large adsorbed molecule, far too high. This sort missed our check against the temperatures at which chlorosilanes and TiCl₄ begin to etch fluoride powders, which tests only an order. Over 17 cases, the energy of an atom's whole removal from one flat face in r²SCAN+rVV10 put 28 of 38 like pairs (74%) in the measured order, where the mark was 75% and chance gives 50%. Those cases rest on seven slabs, and no other ligand or sort of surface was tested. With two or more ligands on the atom, one search alone can miss a far lower form. "], "members": [{"member": "BaF₂(111)", "note": "[surface] + 2 HCl → [vacancy] + BaCl₂ + 2 HF.", "r²SCAN+rVV10": 5.5, "HSE06-D3(BJ)": 5.26, "rev-vdW-DF2": 5.19, "RPBE": 3.95, "ωB97M-V": 5.64}, {"member": "CaF₂(111)", "note": "[surface] + 2 HCl → [vacancy] + CaCl₂ + 2 HF.", "r²SCAN+rVV10": 6.1, "HSE06-D3(BJ)": 5.86, "rev-vdW-DF2": 5.66, "RPBE": 4.42, "ωB97M-V": 6.12}, {"member": "CdF₂(111)", "note": "[surface] + 2 HCl → [vacancy] + CdCl₂ + 2 HF.", "r²SCAN+rVV10": 3.13, "HSE06-D3(BJ)": 2.38, "rev-vdW-DF2": 2.23, "RPBE": 0.9, "ωB97M-V": 2.99}, {"member": "CoF₂(110)", "note": "[surface] + 2 HCl → [vacancy] + CoCl₂ + 2 HF. In r²SCAN+rVV10 the vacancy can heal by 0.5 eV. HSE06-D3(BJ), RPBE and rev-vdW-DF2 are less sure here. Its own record lists a doubt.", "r²SCAN+rVV10": 3.44, "HSE06-D3(BJ)": 3.08, "rev-vdW-DF2": 2.29, "RPBE": 0.98}, {"member": "CrF₃(01-12) at its fivefold site", "note": "[surface] + 3 HCl → [vacancy] + CrCl₃ + 3 HF. In r²SCAN+rVV10 the vacancy can heal by 1.5 eV. HSE06-D3(BJ) and rev-vdW-DF2 are less sure here. Its own record lists a doubt. ", "r²SCAN+rVV10": 5.92, "HSE06-D3(BJ)": 5.42, "rev-vdW-DF2": 4.54, "RPBE": 2.9}, {"member": "FeF₃(01-12) at its fivefold site", "note": "[surface] + 3 HCl → [vacancy] + FeCl₃ + 3 HF. In r²SCAN+rVV10 the vacancy can heal by 0.5 eV. HSE06-D3(BJ) is less sure here.", "r²SCAN+rVV10": 3.91, "HSE06-D3(BJ)": 3.31, "rev-vdW-DF2": 2.83, "RPBE": 1.55, "ωB97M-V": 4.06}, {"member": "GaF₃(01-12) at its fivefold site", "note": "[surface] + 3 HCl → [vacancy] + GaCl₃ + 3 HF. In r²SCAN+rVV10 the vacancy can heal by 1.1 eV.", "r²SCAN+rVV10": 3.61, "HSE06-D3(BJ)": 2.89, "rev-vdW-DF2": 2.62, "RPBE": 1.2, "ωB97M-V": 3.36}, {"member": "GaF₃(01-12) at its sixfold site", "note": "[surface] + 3 HCl → [vacancy] + GaCl₃ + 3 HF. In r²SCAN+rVV10 the vacancy can heal by 1.0 eV.", "r²SCAN+rVV10": 3.52, "HSE06-D3(BJ)": 2.76, "rev-vdW-DF2": 2.51, "RPBE": 0.97, "ωB97M-V": 3.2}, {"member": "GaF₃(01-12) with one added GaF₃ unit", "note": "[surface] + 3 HCl → [vacancy] + GaCl₃ + 3 HF.", "r²SCAN+rVV10": 1.86, "HSE06-D3(BJ)": 1.14, "rev-vdW-DF2": 1.05, "RPBE": -0.14}, {"member": "HfF₄(-111)", "note": "[surface] + 4 HCl → [vacancy] + HfCl₄ + 4 HF. This slab ends otherwise than ZrF₄'s of the same face, with two terminal F on the site for one, so their difference isn't the element's.", "r²SCAN+rVV10": 3.72, "HSE06-D3(BJ)": 3.29, "rev-vdW-DF2": 3.18, "RPBE": 2.06, "ωB97M-V": 3.7}, {"member": "HfF₄(100)", "note": "[surface] + 4 HCl → [vacancy] + HfCl₄ + 4 HF.", "r²SCAN+rVV10": 4.41, "HSE06-D3(BJ)": 3.72, "rev-vdW-DF2": 3.53, "RPBE": 1.7, "ωB97M-V": 4.44}, {"member": "HfF₄(100) with one added HfF₄ unit", "note": "[surface] + 4 HCl → [vacancy] + HfCl₄ + 4 HF. It starts from a rebuilt surface, 0.09 eV below the prepared one in r²SCAN+rVV10, in which the Hf atom has 6 F as neighbours. HSE06-D3(BJ), rev-vdW-DF2 and above all RPBE put the prepared surface below the rebuilt one, which shifts their values wherever only one side is rebuilt.", "r²SCAN+rVV10": 2.97, "HSE06-D3(BJ)": 2.1, "rev-vdW-DF2": 2.1, "ωB97M-V": 3.02}, {"member": "InF₃(01-12)", "note": "[surface] + 3 HCl → [vacancy] + InCl₃ + 3 HF.", "r²SCAN+rVV10": 3.01, "HSE06-D3(BJ)": 2.31, "rev-vdW-DF2": 2.08, "RPBE": 0.81, "ωB97M-V": 2.75}, {"member": "LaF₃(0001)", "note": "[surface] + 3 HCl → [vacancy] + LaCl₃ + 3 HF.", "r²SCAN+rVV10": 6.46, "HSE06-D3(BJ)": 5.82, "rev-vdW-DF2": 5.66, "RPBE": 3.37, "ωB97M-V": 6.64}, {"member": "LiF(100)", "note": "[surface] + HCl → [vacancy] + LiCl + HF.", "r²SCAN+rVV10": 3.79, "HSE06-D3(BJ)": 3.81, "rev-vdW-DF2": 3.51, "RPBE": 2.94, "ωB97M-V": 3.69}, {"member": "MgF₂(110)", "note": "[surface] + 2 HCl → [vacancy] + MgCl₂ + 2 HF. In r²SCAN+rVV10 the vacancy can heal by 1.0 eV.", "r²SCAN+rVV10": 5.79, "HSE06-D3(BJ)": 5.43, "rev-vdW-DF2": 5.15, "RPBE": 4.03, "ωB97M-V": 5.54}, {"member": "NiF₂(110)", "note": "[surface] + 2 HCl → [vacancy] + NiCl₂ + 2 HF. In r²SCAN+rVV10 the vacancy can heal by 0.9 eV. HSE06-D3(BJ) and rev-vdW-DF2 are less sure here.", "r²SCAN+rVV10": 4.35, "HSE06-D3(BJ)": 3.86, "rev-vdW-DF2": 2.84, "RPBE": 1.53, "ωB97M-V": 4.4}, {"member": "ScF₃(100) at its fivefold site", "note": "[surface] + 3 HCl → [vacancy] + ScCl₃ + 3 HF. In r²SCAN+rVV10 the vacancy can heal by 0.5 eV. Its own record lists a doubt.", "r²SCAN+rVV10": 5.43, "HSE06-D3(BJ)": 5.75, "rev-vdW-DF2": 5.31, "RPBE": 5.08, "ωB97M-V": 5.5}, {"member": "ScF₃(100) at its sixfold site", "note": "[surface] + 3 HCl → [vacancy] + ScCl₃ + 3 HF. Its own record lists a doubt.", "r²SCAN+rVV10": 4.96, "HSE06-D3(BJ)": 5.3, "rev-vdW-DF2": 4.87, "RPBE": 4.7, "ωB97M-V": 5.0}, {"member": "SnF₄(001)", "note": "[surface] + 4 HCl → [vacancy] + SnCl₄ + 4 HF.", "r²SCAN+rVV10": 3.1, "HSE06-D3(BJ)": 2.21, "rev-vdW-DF2": 1.8, "RPBE": 0.1, "ωB97M-V": 2.72}, {"member": "YF₃(010)", "note": "[surface] + 3 HCl → [vacancy] + YCl₃ + 3 HF.", "r²SCAN+rVV10": 6.68, "HSE06-D3(BJ)": 5.91, "rev-vdW-DF2": 5.9, "RPBE": 3.78, "ωB97M-V": 6.77}, {"member": "YF₃(010) with one added YF₃ unit", "note": "[surface] + 3 HCl → [vacancy] + YCl₃ + 3 HF.", "r²SCAN+rVV10": 3.61, "HSE06-D3(BJ)": 3.27, "rev-vdW-DF2": 3.3, "RPBE": 2.19, "ωB97M-V": 3.53}, {"member": "ZnF₂(101)", "note": "[surface] + 2 HCl → [vacancy] + ZnCl₂ + 2 HF.", "r²SCAN+rVV10": 2.41, "HSE06-D3(BJ)": 2.03, "rev-vdW-DF2": 1.78, "RPBE": 0.84, "ωB97M-V": 2.25}, {"member": "ZnF₂(110)", "note": "[surface] + 2 HCl → [vacancy] + ZnCl₂ + 2 HF. In r²SCAN+rVV10 the vacancy can heal by 0.7 eV.", "r²SCAN+rVV10": 2.72, "HSE06-D3(BJ)": 2.14, "rev-vdW-DF2": 1.88, "RPBE": 0.61, "ωB97M-V": 2.5}, {"member": "ZnF₂(110) with one added ZnF₂ unit", "note": "[surface] + 2 HCl → [vacancy] + ZnCl₂ + 2 HF.", "r²SCAN+rVV10": 1.25, "HSE06-D3(BJ)": 0.7, "rev-vdW-DF2": 0.57, "RPBE": -0.5, "ωB97M-V": 1.05}, {"member": "amorphous AlF₃", "note": "[surface] + 3 HCl → [vacancy] + AlCl₃ + 3 HF. Its own record lists a doubt.", "r²SCAN+rVV10": 5.06, "HSE06-D3(BJ)": 4.4, "rev-vdW-DF2": 4.41, "RPBE": 3.05, "ωB97M-V": 4.86}, {"member": "amorphous AlOF", "note": "[surface] + 3 HCl → [vacancy] + AlCl₃ + 3 HF. It starts from a rebuilt surface, 0.21 eV below the prepared one in r²SCAN+rVV10, in which the Al atom has 4 F and 2 O as neighbours. An O and an F have also traded sites about 5 Å from that atom, which gives 0.05 eV of that gain. Around the vacancy, 1 of the surface's own O has changed site. That state's energy includes this, on which the methods can differ much. In r²SCAN+rVV10 the vacancy can heal by 0.8 eV. Its own record lists a doubt.", "r²SCAN+rVV10": 6.24, "HSE06-D3(BJ)": 5.7, "rev-vdW-DF2": 5.31, "RPBE": 3.41, "ωB97M-V": 6.07}, {"member": "amorphous Al₂O₃ with 7.2 F per nm²", "note": "[surface] + 3 HCl → [vacancy] + AlCl₃ + 3 HF. The whole face can rebuild to a lower form. Its own record lists a doubt.", "r²SCAN+rVV10": 3.99, "HSE06-D3(BJ)": 3.68, "rev-vdW-DF2": 3.48, "RPBE": 2.37, "ωB97M-V": 3.81}, {"member": "amorphous GaF₃", "note": "[surface] + 3 HCl → [vacancy] + GaCl₃ + 3 HF. In r²SCAN+rVV10 the vacancy can heal by 0.1 eV. Its own record lists a doubt.", "r²SCAN+rVV10": 1.96, "HSE06-D3(BJ)": 1.43, "rev-vdW-DF2": 1.34, "RPBE": 0.6, "ωB97M-V": 1.8}, {"member": "amorphous HfF₄", "note": "[surface] + 4 HCl → [vacancy] + HfCl₄ + 4 HF. Its own record lists a doubt.", "r²SCAN+rVV10": 3.76, "HSE06-D3(BJ)": 3.22, "rev-vdW-DF2": 3.06, "ωB97M-V": 3.81}, {"member": "amorphous HfOF₂", "note": "[surface] + 4 HCl → [vacancy] + HfCl₄ + 4 HF. It starts from a rebuilt surface, 0.24 eV below the prepared one in r²SCAN+rVV10, in which the Hf atom has moved 2.1 Å and has 6 F and 1 O as neighbours. Its own record lists a doubt.", "r²SCAN+rVV10": 3.95, "HSE06-D3(BJ)": 3.14, "rev-vdW-DF2": 3.09, "ωB97M-V": 4.04}, {"member": "amorphous HfO₂ with 6.7 F per nm²", "note": "[surface] + 4 HCl → [vacancy] + HfCl₄ + 4 HF. It starts from a rebuilt surface, 0.21 eV below the prepared one in r²SCAN+rVV10, in which the Hf atom has 5 F and 1 O as neighbours. An O and an F beside that atom have traded sites. Around the vacancy, 1 of the surface's own O has changed site. That state's energy includes this, on which the methods can differ much. The whole face can rebuild to a lower form. Its own record lists a doubt.", "r²SCAN+rVV10": 5.29, "HSE06-D3(BJ)": 4.76, "rev-vdW-DF2": 4.47, "RPBE": 2.87, "ωB97M-V": 5.42}, {"member": "amorphous ZrF₄", "note": "[surface] + 4 HCl → [vacancy] + ZrCl₄ + 4 HF. Its own record lists a doubt.", "r²SCAN+rVV10": 3.76, "HSE06-D3(BJ)": 3.29, "rev-vdW-DF2": 3.28, "ωB97M-V": 3.85}, {"member": "fluorinated MgO(111), with 13.1 F per nm²", "note": "[surface] + 2 HCl → [vacancy] + MgCl₂ + 2 HF. Its own record lists a doubt.", "r²SCAN+rVV10": 6.74, "HSE06-D3(BJ)": 6.6, "rev-vdW-DF2": 6.02, "RPBE": 4.75, "ωB97M-V": 6.55}, {"member": "fluorinated anatase TiO₂(101), with 10.3 F per nm²", "note": "[surface] + 4 HCl → [vacancy] + TiCl₄ + 4 HF. Around the vacancy, 1 of the surface's own O has changed site. That state's energy includes this, on which the methods can differ much.", "r²SCAN+rVV10": 4.4, "HSE06-D3(BJ)": 4.2, "rev-vdW-DF2": 3.68, "RPBE": 2.13, "ωB97M-V": 4.49}, {"member": "fluorinated bixbyite In₂O₃(111), with 3.4 F per nm²", "note": "[surface] + 3 HCl → [vacancy] + InCl₃ + 3 HF.", "r²SCAN+rVV10": 4.8, "HSE06-D3(BJ)": 4.07, "rev-vdW-DF2": 3.78, "RPBE": 2.2, "ωB97M-V": 4.76}, {"member": "fluorinated bixbyite Y₂O₃(111), with 3.1 F per nm²", "note": "[surface] + 3 HCl → [vacancy] + YCl₃ + 3 HF.", "r²SCAN+rVV10": 8.68, "HSE06-D3(BJ)": 8.25, "rev-vdW-DF2": 7.97, "RPBE": 6.11, "ωB97M-V": 8.96}, {"member": "fluorinated monoclinic HfO₂(-111), with 18.3 F per nm²", "note": "[surface] + 4 HCl → [vacancy] + HfCl₄ + 4 HF. It starts from a rebuilt surface, 1.19 eV below the prepared one in r²SCAN+rVV10, in which the Hf atom has already come out onto the surface, 6.3 Å from its site, and has 6 F as neighbours. An O and an F have also traded sites 8 Å from that atom, which gives 0.2 eV of that gain. The whole face can rebuild to a lower form. Its own record lists a doubt.", "r²SCAN+rVV10": 3.54, "HSE06-D3(BJ)": 3.08, "rev-vdW-DF2": 3.03, "RPBE": 1.92, "ωB97M-V": 3.62}, {"member": "fluorinated monoclinic ZrO₂(-111), with 18.0 F per nm²", "note": "[surface] + 4 HCl → [vacancy] + ZrCl₄ + 4 HF. It starts from a rebuilt surface, 0.85 eV below the prepared one in r²SCAN+rVV10, in which the Zr atom has already come out onto the surface, 6.4 Å from its site, and has 6 F as neighbours. An O and an F have also traded sites 8 Å from that atom, which gives 0.2 eV of that gain. The whole face can rebuild to a lower form. Its own record lists a doubt.", "r²SCAN+rVV10": 3.44, "HSE06-D3(BJ)": 3.02, "rev-vdW-DF2": 2.98, "RPBE": 1.86, "ωB97M-V": 3.58}, {"member": "fluorinated rutile SnO₂(110), with 9.3 F per nm²", "note": "[surface] + 4 HCl → [vacancy] + SnCl₄ + 4 HF. Its own record lists a doubt.", "r²SCAN+rVV10": 4.5, "HSE06-D3(BJ)": 3.9, "rev-vdW-DF2": 3.21, "RPBE": 1.31, "ωB97M-V": 4.41}, {"member": "fluorinated wurtzite ZnO(10-10), with 11.9 F per nm²", "note": "[surface] + 2 HCl → [vacancy] + ZnCl₂ + 2 HF. Around the vacancy, 1 of the surface's own O has changed site. That state's energy includes this, on which the methods can differ much. The whole face can rebuild to a lower form.", "r²SCAN+rVV10": 1.45, "HSE06-D3(BJ)": 1.14, "rev-vdW-DF2": 1.0, "ωB97M-V": 1.32}, {"member": "fluorinated α-Al₂O₃(0001), with 10.2 F per nm²", "note": "[surface] + 3 HCl → [vacancy] + AlCl₃ + 3 HF. It starts from a rebuilt surface, 0.97 eV below the prepared one in r²SCAN+rVV10, in which the Al atom has moved 5.5 Å and has 3 F and 3 O as neighbours. Its own record lists a doubt.", "r²SCAN+rVV10": 5.13, "HSE06-D3(BJ)": 4.75, "rev-vdW-DF2": 4.61, "RPBE": 3.48, "ωB97M-V": 4.96}, {"member": "fluorinated α-Al₂O₃(0001), with 15.3 F per nm²", "note": "[surface] + 3 HCl → [vacancy] + AlCl₃ + 3 HF. Its own record lists a doubt.", "r²SCAN+rVV10": 5.53, "HSE06-D3(BJ)": 5.07, "rev-vdW-DF2": 4.73, "RPBE": 3.07, "ωB97M-V": 5.33}, {"member": "fluorinated β-Ga₂O₃(010), with 11.6 F per nm²", "note": "[surface] + 3 HCl → [vacancy] + GaCl₃ + 3 HF. In r²SCAN+rVV10 the vacancy can heal by 1.2 eV. The whole face can rebuild to a lower form.", "r²SCAN+rVV10": 3.83, "HSE06-D3(BJ)": 3.01, "rev-vdW-DF2": 2.87, "ωB97M-V": 3.72}, {"member": "α-AlF₃(01-12) at its fivefold site", "note": "[surface] + 3 HCl → [vacancy] + AlCl₃ + 3 HF. In r²SCAN+rVV10 the vacancy can heal by 0.7 eV.", "r²SCAN+rVV10": 6.37, "HSE06-D3(BJ)": 5.7, "rev-vdW-DF2": 5.48, "RPBE": 3.85, "ωB97M-V": 6.12}, {"member": "α-AlF₃(01-12) at its sixfold site", "note": "[surface] + 3 HCl → [vacancy] + AlCl₃ + 3 HF. In r²SCAN+rVV10 the vacancy can heal by 0.8 eV.", "r²SCAN+rVV10": 6.43, "HSE06-D3(BJ)": 5.77, "rev-vdW-DF2": 5.53, "RPBE": 3.94, "ωB97M-V": 6.18}, {"member": "α-AlF₃(01-12) with one added AlF₃ unit", "note": "[surface] + 3 HCl → [vacancy] + AlCl₃ + 3 HF.", "r²SCAN+rVV10": 4.18, "HSE06-D3(BJ)": 3.66, "rev-vdW-DF2": 3.57, "RPBE": 2.43, "ωB97M-V": 3.97}, {"member": "α-AlF₃(11-20)", "note": "[surface] + 3 HCl → [vacancy] + AlCl₃ + 3 HF. In r²SCAN+rVV10 the vacancy can heal by 0.9 eV.", "r²SCAN+rVV10": 4.95, "HSE06-D3(BJ)": 4.38, "rev-vdW-DF2": 4.24, "RPBE": 2.85, "ωB97M-V": 4.71}, {"member": "β-PbF₂(111)", "note": "[surface] + 2 HCl → [vacancy] + PbCl₂ + 2 HF. With a first anionic ligand this site rebuilds locally, which in three cases gained only 0.1 to 0.2 eV in r²SCAN+rVV10. The other methods probably differ mostly over that, and not over the exchange. The vacancy rebuilds likewise. The whole face can rebuild to a lower form. Its own record lists a doubt.", "r²SCAN+rVV10": 2.02, "HSE06-D3(BJ)": 2.19, "rev-vdW-DF2": 2.54, "RPBE": 2.18, "ωB97M-V": 2.05}, {"member": "β-ZrF₄(-111)", "note": "[surface] + 4 HCl → [vacancy] + ZrCl₄ + 4 HF.", "r²SCAN+rVV10": 3.53, "HSE06-D3(BJ)": 2.97, "rev-vdW-DF2": 2.91, "RPBE": 1.49, "ωB97M-V": 3.62}, {"member": "β-ZrF₄(100)", "note": "[surface] + 4 HCl → [vacancy] + ZrCl₄ + 4 HF.", "r²SCAN+rVV10": 4.24, "HSE06-D3(BJ)": 3.66, "rev-vdW-DF2": 3.45, "RPBE": 1.62, "ωB97M-V": 4.37}, {"member": "β-ZrF₄(100) with one added ZrF₄ unit", "note": "[surface] + 4 HCl → [vacancy] + ZrCl₄ + 4 HF. It starts from a rebuilt surface, 0.06 eV below the prepared one in r²SCAN+rVV10, in which the Zr atom has 6 F as neighbours. HSE06-D3(BJ), rev-vdW-DF2 and above all RPBE put the prepared surface below the rebuilt one, which shifts their values wherever only one side is rebuilt.", "r²SCAN+rVV10": 2.89, "HSE06-D3(BJ)": 2.09, "rev-vdW-DF2": 2.1, "RPBE": 0.1, "ωB97M-V": 2.99}]}, {"quantity": "the energy of the whole removal from the bulk crystal, in eV", "methods_and_checks": ["A model of a step in thermal atomic layer etching. Materials and reagents are varied systematically, so this pair needn't be a known or workable etch. Each value is the energy of its equation's right side less the left, so a large positive one is a very unfavourable step. What isn't in square brackets is a gas. Each gas is the one written molecule, though some would condense or form dimers, as those of Al and Ga do strongly. Plane-wave PAW DFT, with no zero-point terms. Learned potentials proposed the structures, r²SCAN+rVV10 converged them, and any other method is a single point on those. RPBE has no dispersion term, so can put a state that dispersion binds, as it does a large adsorbed molecule, far too high. This sort missed our check against the temperatures at which chlorosilanes and TiCl₄ begin to etch fluoride powders, which tests only an order. Over 17 cases, the energy of an atom's whole removal from one flat face in r²SCAN+rVV10 put 28 of 38 like pairs (74%) in the measured order, where the mark was 75% and chance gives 50%. Those cases rest on seven slabs, and no other ligand or sort of surface was tested. With two or more ligands on the atom, one search alone can miss a far lower form. "], "members": [{"member": "BaF₂(111)", "note": "[Ba's share of the crystal] + 2 HCl → BaCl₂ + 2 HF. It doesn't depend on the face.", "r²SCAN+rVV10": 3.56, "HSE06-D3(BJ)": 3.41, "rev-vdW-DF2": 3.38, "RPBE": 2.44, "ωB97M-V": 3.6}, {"member": "CaF₂(111)", "note": "[Ca's share of the crystal] + 2 HCl → CaCl₂ + 2 HF. It doesn't depend on the face.", "r²SCAN+rVV10": 4.17, "HSE06-D3(BJ)": 3.98, "rev-vdW-DF2": 3.87, "RPBE": 2.86, "ωB97M-V": 4.06}, {"member": "CdF₂(111)", "note": "[Cd's share of the crystal] + 2 HCl → CdCl₂ + 2 HF. It doesn't depend on the face.", "r²SCAN+rVV10": 1.65, "HSE06-D3(BJ)": 1.11, "rev-vdW-DF2": 0.98, "RPBE": -0.01, "ωB97M-V": 1.47}, {"member": "CoF₂(110)", "note": "[Co's share of the crystal] + 2 HCl → CoCl₂ + 2 HF. It doesn't depend on the face. Its own record lists a doubt.", "r²SCAN+rVV10": 2.19, "HSE06-D3(BJ)": 1.94, "rev-vdW-DF2": 1.42, "RPBE": 0.53}, {"member": "CrF₃(01-12) at its fivefold site", "note": "[Cr's share of the crystal] + 3 HCl → CrCl₃ + 3 HF. It doesn't depend on the face. Its own record lists a doubt.", "r²SCAN+rVV10": 3.43, "HSE06-D3(BJ)": 2.91, "rev-vdW-DF2": 2.44, "RPBE": 1.38, "ωB97M-V": 3.47}, {"member": "FeF₃(01-12) at its fivefold site", "note": "[Fe's share of the crystal] + 3 HCl → FeCl₃ + 3 HF. It doesn't depend on the face.", "r²SCAN+rVV10": 1.98, "HSE06-D3(BJ)": 1.53, "rev-vdW-DF2": 1.18, "RPBE": 0.25, "ωB97M-V": 2.12}, {"member": "GaF₃(01-12) at its fivefold site", "note": "[Ga's share of the crystal] + 3 HCl → GaCl₃ + 3 HF. It doesn't depend on the face.", "r²SCAN+rVV10": 1.78, "HSE06-D3(BJ)": 1.19, "rev-vdW-DF2": 1.1, "RPBE": 0.06, "ωB97M-V": 1.57}, {"member": "GaF₃(01-12) at its sixfold site", "note": "[Ga's share of the crystal] + 3 HCl → GaCl₃ + 3 HF. It doesn't depend on the face.", "r²SCAN+rVV10": 1.78, "HSE06-D3(BJ)": 1.19, "rev-vdW-DF2": 1.1, "RPBE": 0.06, "ωB97M-V": 1.57}, {"member": "GaF₃(01-12) with one added GaF₃ unit", "note": "[Ga's share of the crystal] + 3 HCl → GaCl₃ + 3 HF. It doesn't depend on the face.", "r²SCAN+rVV10": 1.78, "HSE06-D3(BJ)": 1.19, "rev-vdW-DF2": 1.1, "RPBE": 0.06, "ωB97M-V": 1.57}, {"member": "HfF₄(-111)", "note": "[Hf's share of the crystal] + 4 HCl → HfCl₄ + 4 HF. It doesn't depend on the face.", "r²SCAN+rVV10": 3.49, "HSE06-D3(BJ)": 2.87, "rev-vdW-DF2": 2.81, "RPBE": 1.38, "ωB97M-V": 3.53}, {"member": "HfF₄(100)", "note": "[Hf's share of the crystal] + 4 HCl → HfCl₄ + 4 HF. It doesn't depend on the face.", "r²SCAN+rVV10": 3.49, "HSE06-D3(BJ)": 2.87, "rev-vdW-DF2": 2.81, "RPBE": 1.38, "ωB97M-V": 3.53}, {"member": "HfF₄(100) with one added HfF₄ unit", "note": "[Hf's share of the crystal] + 4 HCl → HfCl₄ + 4 HF. It doesn't depend on the face.", "r²SCAN+rVV10": 3.49, "HSE06-D3(BJ)": 2.87, "rev-vdW-DF2": 2.81, "RPBE": 1.38, "ωB97M-V": 3.53}, {"member": "InF₃(01-12)", "note": "[In's share of the crystal] + 3 HCl → InCl₃ + 3 HF. It doesn't depend on the face.", "r²SCAN+rVV10": 1.82, "HSE06-D3(BJ)": 1.23, "rev-vdW-DF2": 1.17, "RPBE": 0.26}, {"member": "LaF₃(0001)", "note": "[La's share of the crystal] + 3 HCl → LaCl₃ + 3 HF. It doesn't depend on the face.", "r²SCAN+rVV10": 4.72, "HSE06-D3(BJ)": 4.36, "rev-vdW-DF2": 4.27, "RPBE": 2.7, "ωB97M-V": 4.87}, {"member": "LiF(100)", "note": "[Li's share of the crystal] + HCl → LiCl + HF. It doesn't depend on the face.", "r²SCAN+rVV10": 2.63, "HSE06-D3(BJ)": 2.7, "rev-vdW-DF2": 2.45, "RPBE": 2.03, "ωB97M-V": 2.55}, {"member": "MgF₂(110)", "note": "[Mg's share of the crystal] + 2 HCl → MgCl₂ + 2 HF. It doesn't depend on the face.", "r²SCAN+rVV10": 3.96, "HSE06-D3(BJ)": 3.71, "rev-vdW-DF2": 3.54, "RPBE": 2.69, "ωB97M-V": 3.76}, {"member": "NiF₂(110)", "note": "[Ni's share of the crystal] + 2 HCl → NiCl₂ + 2 HF. It doesn't depend on the face.", "r²SCAN+rVV10": 2.39, "HSE06-D3(BJ)": 2.04, "rev-vdW-DF2": 1.32, "RPBE": 0.44, "ωB97M-V": 2.41}, {"member": "ScF₃(100) at its fivefold site", "note": "[Sc's share of the crystal] + 3 HCl → ScCl₃ + 3 HF. It doesn't depend on the face. Its own record lists a doubt.", "r²SCAN+rVV10": 4.16, "HSE06-D3(BJ)": 3.92, "rev-vdW-DF2": 3.79, "RPBE": 2.99, "ωB97M-V": 4.2}, {"member": "ScF₃(100) at its sixfold site", "note": "[Sc's share of the crystal] + 3 HCl → ScCl₃ + 3 HF. It doesn't depend on the face. Its own record lists a doubt.", "r²SCAN+rVV10": 4.16, "HSE06-D3(BJ)": 3.92, "rev-vdW-DF2": 3.79, "RPBE": 2.99, "ωB97M-V": 4.2}, {"member": "SnF₄(001)", "note": "[Sn's share of the crystal] + 4 HCl → SnCl₄ + 4 HF. It doesn't depend on the face.", "r²SCAN+rVV10": 0.67, "HSE06-D3(BJ)": -0.09, "rev-vdW-DF2": -0.01, "RPBE": -1.07, "ωB97M-V": 0.39}, {"member": "YF₃(010)", "note": "[Y's share of the crystal] + 3 HCl → YCl₃ + 3 HF. It doesn't depend on the face.", "r²SCAN+rVV10": 4.93, "HSE06-D3(BJ)": 4.44, "rev-vdW-DF2": 4.42, "RPBE": 2.89, "ωB97M-V": 4.93}, {"member": "YF₃(010) with one added YF₃ unit", "note": "[Y's share of the crystal] + 3 HCl → YCl₃ + 3 HF. It doesn't depend on the face.", "r²SCAN+rVV10": 4.93, "HSE06-D3(BJ)": 4.44, "rev-vdW-DF2": 4.42, "RPBE": 2.89, "ωB97M-V": 4.93}, {"member": "ZnF₂(101)", "note": "[Zn's share of the crystal] + 2 HCl → ZnCl₂ + 2 HF. It doesn't depend on the face.", "r²SCAN+rVV10": 1.54, "rev-vdW-DF2": 0.96, "RPBE": 0.05, "ωB97M-V": 1.37}, {"member": "ZnF₂(110)", "note": "[Zn's share of the crystal] + 2 HCl → ZnCl₂ + 2 HF. It doesn't depend on the face.", "r²SCAN+rVV10": 1.54, "rev-vdW-DF2": 0.96, "RPBE": 0.05, "ωB97M-V": 1.37}, {"member": "ZnF₂(110) with one added ZnF₂ unit", "note": "[Zn's share of the crystal] + 2 HCl → ZnCl₂ + 2 HF. It doesn't depend on the face.", "r²SCAN+rVV10": 1.54, "rev-vdW-DF2": 0.96, "RPBE": 0.05, "ωB97M-V": 1.37}, {"member": "α-AlF₃(01-12) at its fivefold site", "note": "[Al's share of the crystal] + 3 HCl → AlCl₃ + 3 HF. It doesn't depend on the face.", "r²SCAN+rVV10": 4.1, "HSE06-D3(BJ)": 3.6, "rev-vdW-DF2": 3.55, "RPBE": 2.43, "ωB97M-V": 3.91}, {"member": "α-AlF₃(01-12) at its sixfold site", "note": "[Al's share of the crystal] + 3 HCl → AlCl₃ + 3 HF. It doesn't depend on the face.", "r²SCAN+rVV10": 4.1, "HSE06-D3(BJ)": 3.6, "rev-vdW-DF2": 3.55, "RPBE": 2.43, "ωB97M-V": 3.91}, {"member": "α-AlF₃(01-12) with one added AlF₃ unit", "note": "[Al's share of the crystal] + 3 HCl → AlCl₃ + 3 HF. It doesn't depend on the face.", "r²SCAN+rVV10": 4.1, "HSE06-D3(BJ)": 3.6, "rev-vdW-DF2": 3.55, "RPBE": 2.43, "ωB97M-V": 3.91}, {"member": "α-AlF₃(11-20)", "note": "[Al's share of the crystal] + 3 HCl → AlCl₃ + 3 HF. It doesn't depend on the face.", "r²SCAN+rVV10": 4.1, "HSE06-D3(BJ)": 3.6, "rev-vdW-DF2": 3.55, "RPBE": 2.43, "ωB97M-V": 3.91}, {"member": "β-PbF₂(111)", "note": "[Pb's share of the crystal] + 2 HCl → PbCl₂ + 2 HF. It doesn't depend on the face. Its own record lists a doubt.", "HSE06-D3(BJ)": 1.45, "rev-vdW-DF2": 1.51, "RPBE": 0.65, "ωB97M-V": 1.68}, {"member": "β-ZrF₄(-111)", "note": "[Zr's share of the crystal] + 4 HCl → ZrCl₄ + 4 HF. It doesn't depend on the face.", "r²SCAN+rVV10": 3.38, "HSE06-D3(BJ)": 2.84, "rev-vdW-DF2": 2.78, "RPBE": 1.34, "ωB97M-V": 3.5}, {"member": "β-ZrF₄(100)", "note": "[Zr's share of the crystal] + 4 HCl → ZrCl₄ + 4 HF. It doesn't depend on the face.", "r²SCAN+rVV10": 3.38, "HSE06-D3(BJ)": 2.84, "rev-vdW-DF2": 2.78, "RPBE": 1.34, "ωB97M-V": 3.5}, {"member": "β-ZrF₄(100) with one added ZrF₄ unit", "note": "[Zr's share of the crystal] + 4 HCl → ZrCl₄ + 4 HF. It doesn't depend on the face.", "r²SCAN+rVV10": 3.38, "HSE06-D3(BJ)": 2.84, "rev-vdW-DF2": 2.78, "RPBE": 1.34, "ωB97M-V": 3.5}]}, {"quantity": "the energy of the whole removal from this site by that reagent, in eV", "methods_and_checks": ["A model of a step in thermal atomic layer etching. Materials and reagents are varied systematically, so this pair needn't be a known or workable etch. Each value is the energy of its equation's right side less the left, so a large positive one is a very unfavourable step. What isn't in square brackets is a gas. Each gas is the one written molecule, though some would condense or form dimers, as those of Al and Ga do strongly. Plane-wave PAW DFT, with no zero-point terms. Learned potentials proposed the structures, r²SCAN+rVV10 converged them, and any other method is a single point on those. RPBE has no dispersion term, so can put a state that dispersion binds, as it does a large adsorbed molecule, far too high. This sort missed our check against the temperatures at which chlorosilanes and TiCl₄ begin to etch fluoride powders, which tests only an order. Over 17 cases, the energy of an atom's whole removal from one flat face in r²SCAN+rVV10 put 28 of 38 like pairs (74%) in the measured order, where the mark was 75% and chance gives 50%. Those cases rest on seven slabs, and no other ligand or sort of surface was tested. With two or more ligands on the atom, one search alone can miss a far lower form. "], "members": [{"member": "BaF₂(111)", "note": "[surface] + 2 SiCl₄ → [vacancy] + BaCl₂ + 2 SiFCl₃.", "r²SCAN+rVV10": 4.42, "HSE06-D3(BJ)": 4.39, "rev-vdW-DF2": 4.23, "RPBE": 3.03, "ωB97M-V": 4.6}, {"member": "CaF₂(111)", "note": "[surface] + 2 SiCl₄ → [vacancy] + CaCl₂ + 2 SiFCl₃.", "r²SCAN+rVV10": 5.01, "HSE06-D3(BJ)": 5.0, "rev-vdW-DF2": 4.7, "RPBE": 3.49, "ωB97M-V": 5.08}, {"member": "CdF₂(111)", "note": "[surface] + 2 SiCl₄ → [vacancy] + CdCl₂ + 2 SiFCl₃.", "r²SCAN+rVV10": 2.04, "HSE06-D3(BJ)": 1.51, "rev-vdW-DF2": 1.27, "RPBE": -0.03, "ωB97M-V": 1.94}, {"member": "CoF₂(110)", "note": "[surface] + 2 SiCl₄ → [vacancy] + CoCl₂ + 2 SiFCl₃. In r²SCAN+rVV10 the vacancy can heal by 0.5 eV. HSE06-D3(BJ), RPBE and rev-vdW-DF2 are less sure here. Its own record lists a doubt.", "r²SCAN+rVV10": 2.35, "HSE06-D3(BJ)": 2.21, "rev-vdW-DF2": 1.33, "RPBE": 0.05}, {"member": "CrF₃(01-12) at its fivefold site", "note": "[surface] + 3 SiCl₄ → [vacancy] + CrCl₃ + 3 SiFCl₃. In r²SCAN+rVV10 the vacancy can heal by 1.5 eV. HSE06-D3(BJ) and rev-vdW-DF2 are less sure here. Its own record lists a doubt. ", "r²SCAN+rVV10": 4.29, "HSE06-D3(BJ)": 4.11, "rev-vdW-DF2": 3.1, "RPBE": 1.51}, {"member": "FeF₃(01-12) at its fivefold site", "note": "[surface] + 3 SiCl₄ → [vacancy] + FeCl₃ + 3 SiFCl₃. In r²SCAN+rVV10 the vacancy can heal by 0.5 eV. HSE06-D3(BJ) is less sure here.", "r²SCAN+rVV10": 2.28, "HSE06-D3(BJ)": 2.0, "rev-vdW-DF2": 1.39, "RPBE": 0.16, "ωB97M-V": 2.5}, {"member": "GaF₃(01-12) at its fivefold site", "note": "[surface] + 3 SiCl₄ → [vacancy] + GaCl₃ + 3 SiFCl₃. In r²SCAN+rVV10 the vacancy can heal by 1.1 eV.", "r²SCAN+rVV10": 1.98, "HSE06-D3(BJ)": 1.58, "rev-vdW-DF2": 1.18, "ωB97M-V": 1.8}, {"member": "GaF₃(01-12) at its sixfold site", "note": "[surface] + 3 SiCl₄ → [vacancy] + GaCl₃ + 3 SiFCl₃. In r²SCAN+rVV10 the vacancy can heal by 1.0 eV.", "r²SCAN+rVV10": 1.89, "HSE06-D3(BJ)": 1.46, "rev-vdW-DF2": 1.07, "ωB97M-V": 1.64}, {"member": "GaF₃(01-12) with one added GaF₃ unit", "note": "[surface] + 3 SiCl₄ → [vacancy] + GaCl₃ + 3 SiFCl₃.", "r²SCAN+rVV10": 0.23, "HSE06-D3(BJ)": -0.16, "rev-vdW-DF2": -0.39, "RPBE": -1.52, "ωB97M-V": 0.05}, {"member": "HfF₄(-111)", "note": "[surface] + 4 SiCl₄ → [vacancy] + HfCl₄ + 4 SiFCl₃. This slab ends otherwise than ZrF₄'s of the same face, with two terminal F on the site for one, so their difference isn't the element's.", "r²SCAN+rVV10": 1.55, "HSE06-D3(BJ)": 1.55, "rev-vdW-DF2": 1.27, "RPBE": 0.21, "ωB97M-V": 1.62}, {"member": "HfF₄(100)", "note": "[surface] + 4 SiCl₄ → [vacancy] + HfCl₄ + 4 SiFCl₃.", "r²SCAN+rVV10": 2.24, "HSE06-D3(BJ)": 1.98, "RPBE": -0.14, "ωB97M-V": 2.35}, {"member": "HfF₄(100) with one added HfF₄ unit", "note": "[surface] + 4 SiCl₄ → [vacancy] + HfCl₄ + 4 SiFCl₃. It starts from a rebuilt surface, 0.09 eV below the prepared one in r²SCAN+rVV10, in which the Hf atom has 6 F as neighbours. HSE06-D3(BJ), rev-vdW-DF2 and above all RPBE put the prepared surface below the rebuilt one, which shifts their values wherever only one side is rebuilt.", "r²SCAN+rVV10": 0.8, "ωB97M-V": 0.94}, {"member": "InF₃(01-12)", "note": "[surface] + 3 SiCl₄ → [vacancy] + InCl₃ + 3 SiFCl₃.", "r²SCAN+rVV10": 1.38, "HSE06-D3(BJ)": 1.01, "rev-vdW-DF2": 0.65, "RPBE": -0.58, "ωB97M-V": 1.19}, {"member": "LaF₃(0001)", "note": "[surface] + 3 SiCl₄ → [vacancy] + LaCl₃ + 3 SiFCl₃.", "r²SCAN+rVV10": 4.83, "HSE06-D3(BJ)": 4.52, "rev-vdW-DF2": 4.23, "RPBE": 1.98, "ωB97M-V": 5.08}, {"member": "LiF(100)", "note": "[surface] + SiCl₄ → [vacancy] + LiCl + SiFCl₃.", "r²SCAN+rVV10": 3.25, "HSE06-D3(BJ)": 3.37, "rev-vdW-DF2": 3.03, "RPBE": 2.48, "ωB97M-V": 3.17}, {"member": "MgF₂(110)", "note": "[surface] + 2 SiCl₄ → [vacancy] + MgCl₂ + 2 SiFCl₃. In r²SCAN+rVV10 the vacancy can heal by 1.0 eV.", "r²SCAN+rVV10": 4.71, "HSE06-D3(BJ)": 4.56, "rev-vdW-DF2": 4.19, "RPBE": 3.1, "ωB97M-V": 4.49}, {"member": "NiF₂(110)", "note": "[surface] + 2 SiCl₄ → [vacancy] + NiCl₂ + 2 SiFCl₃. In r²SCAN+rVV10 the vacancy can heal by 0.9 eV. HSE06-D3(BJ) and rev-vdW-DF2 are less sure here.", "r²SCAN+rVV10": 3.27, "HSE06-D3(BJ)": 2.99, "rev-vdW-DF2": 1.88, "RPBE": 0.61, "ωB97M-V": 3.35}, {"member": "ScF₃(100) at its fivefold site", "note": "[surface] + 3 SiCl₄ → [vacancy] + ScCl₃ + 3 SiFCl₃. In r²SCAN+rVV10 the vacancy can heal by 0.5 eV. Its own record lists a doubt.", "r²SCAN+rVV10": 3.8, "HSE06-D3(BJ)": 4.45, "rev-vdW-DF2": 3.87, "RPBE": 3.69, "ωB97M-V": 3.93}, {"member": "ScF₃(100) at its sixfold site", "note": "[surface] + 3 SiCl₄ → [vacancy] + ScCl₃ + 3 SiFCl₃. Its own record lists a doubt.", "r²SCAN+rVV10": 3.34, "HSE06-D3(BJ)": 4.0, "rev-vdW-DF2": 3.43, "RPBE": 3.32, "ωB97M-V": 3.44}, {"member": "SnF₄(001)", "note": "[surface] + 4 SiCl₄ → [vacancy] + SnCl₄ + 4 SiFCl₃.", "r²SCAN+rVV10": 0.93, "rev-vdW-DF2": -0.12, "RPBE": -1.74, "ωB97M-V": 0.63}, {"member": "YF₃(010)", "note": "[surface] + 3 SiCl₄ → [vacancy] + YCl₃ + 3 SiFCl₃.", "r²SCAN+rVV10": 5.05, "HSE06-D3(BJ)": 4.61, "rev-vdW-DF2": 4.46, "RPBE": 2.4, "ωB97M-V": 5.21}, {"member": "YF₃(010) with one added YF₃ unit", "note": "[surface] + 3 SiCl₄ → [vacancy] + YCl₃ + 3 SiFCl₃.", "r²SCAN+rVV10": 1.98, "HSE06-D3(BJ)": 1.97, "rev-vdW-DF2": 1.86, "RPBE": 0.8, "ωB97M-V": 1.96}, {"member": "ZnF₂(101)", "note": "[surface] + 2 SiCl₄ → [vacancy] + ZnCl₂ + 2 SiFCl₃.", "r²SCAN+rVV10": 1.32, "HSE06-D3(BJ)": 1.17, "rev-vdW-DF2": 0.82, "RPBE": -0.09, "ωB97M-V": 1.21}, {"member": "ZnF₂(110)", "note": "[surface] + 2 SiCl₄ → [vacancy] + ZnCl₂ + 2 SiFCl₃. In r²SCAN+rVV10 the vacancy can heal by 0.7 eV.", "r²SCAN+rVV10": 1.63, "HSE06-D3(BJ)": 1.27, "rev-vdW-DF2": 0.92, "ωB97M-V": 1.46}, {"member": "ZnF₂(110) with one added ZnF₂ unit", "note": "[surface] + 2 SiCl₄ → [vacancy] + ZnCl₂ + 2 SiFCl₃.", "r²SCAN+rVV10": 0.16, "HSE06-D3(BJ)": -0.16, "rev-vdW-DF2": -0.38, "RPBE": -1.42, "ωB97M-V": 0.01}, {"member": "amorphous AlF₃", "note": "[surface] + 3 SiCl₄ → [vacancy] + AlCl₃ + 3 SiFCl₃. Its own record lists a doubt.", "r²SCAN+rVV10": 3.43, "HSE06-D3(BJ)": 3.09, "rev-vdW-DF2": 2.97, "RPBE": 1.66, "ωB97M-V": 3.29}, {"member": "amorphous AlOF", "note": "[surface] + 3 SiCl₄ → [vacancy] + AlCl₃ + 3 SiFCl₃. It starts from a rebuilt surface, 0.21 eV below the prepared one in r²SCAN+rVV10, in which the Al atom has 4 F and 2 O as neighbours. An O and an F have also traded sites about 5 Å from that atom, which gives 0.05 eV of that gain. Around the vacancy, 1 of the surface's own O has changed site. That state's energy includes this, on which the methods can differ much. In r²SCAN+rVV10 the vacancy can heal by 0.8 eV. Its own record lists a doubt.", "r²SCAN+rVV10": 4.61, "HSE06-D3(BJ)": 4.4, "rev-vdW-DF2": 3.87, "RPBE": 2.03, "ωB97M-V": 4.5}, {"member": "amorphous Al₂O₃ with 7.2 F per nm²", "note": "[surface] + 3 SiCl₄ → [vacancy] + AlCl₃ + 3 SiFCl₃. The whole face can rebuild to a lower form. Its own record lists a doubt.", "r²SCAN+rVV10": 2.36, "HSE06-D3(BJ)": 2.38, "rev-vdW-DF2": 2.04, "RPBE": 0.99, "ωB97M-V": 2.25}, {"member": "amorphous GaF₃", "note": "[surface] + 3 SiCl₄ → [vacancy] + GaCl₃ + 3 SiFCl₃. In r²SCAN+rVV10 the vacancy can heal by 0.1 eV. Its own record lists a doubt.", "r²SCAN+rVV10": 0.33, "HSE06-D3(BJ)": 0.13, "rev-vdW-DF2": -0.09, "RPBE": -0.78, "ωB97M-V": 0.23}, {"member": "amorphous HfF₄", "note": "[surface] + 4 SiCl₄ → [vacancy] + HfCl₄ + 4 SiFCl₃. Its own record lists a doubt.", "HSE06-D3(BJ)": 1.48, "ωB97M-V": 1.72}, {"member": "amorphous HfOF₂", "note": "[surface] + 4 SiCl₄ → [vacancy] + HfCl₄ + 4 SiFCl₃. It starts from a rebuilt surface, 0.24 eV below the prepared one in r²SCAN+rVV10, in which the Hf atom has moved 2.1 Å and has 6 F and 1 O as neighbours. Its own record lists a doubt.", "r²SCAN+rVV10": 1.78, "HSE06-D3(BJ)": 1.4, "rev-vdW-DF2": 1.17, "ωB97M-V": 1.95}, {"member": "amorphous HfO₂ with 6.7 F per nm²", "note": "[surface] + 4 SiCl₄ → [vacancy] + HfCl₄ + 4 SiFCl₃. It starts from a rebuilt surface, 0.21 eV below the prepared one in r²SCAN+rVV10, in which the Hf atom has 5 F and 1 O as neighbours. An O and an F beside that atom have traded sites. Around the vacancy, 1 of the surface's own O has changed site. That state's energy includes this, on which the methods can differ much. The whole face can rebuild to a lower form. Its own record lists a doubt.", "r²SCAN+rVV10": 3.12, "HSE06-D3(BJ)": 3.02, "rev-vdW-DF2": 2.55, "RPBE": 1.02, "ωB97M-V": 3.33}, {"member": "amorphous ZrF₄", "note": "[surface] + 4 SiCl₄ → [vacancy] + ZrCl₄ + 4 SiFCl₃. Its own record lists a doubt.", "HSE06-D3(BJ)": 1.55, "rev-vdW-DF2": 1.36, "ωB97M-V": 1.76}, {"member": "fluorinated MgO(111), with 13.1 F per nm²", "note": "[surface] + 2 SiCl₄ → [vacancy] + MgCl₂ + 2 SiFCl₃. Its own record lists a doubt.", "r²SCAN+rVV10": 5.65, "HSE06-D3(BJ)": 5.74, "rev-vdW-DF2": 5.06, "RPBE": 3.83, "ωB97M-V": 5.5}, {"member": "fluorinated anatase TiO₂(101), with 10.3 F per nm²", "note": "[surface] + 4 SiCl₄ → [vacancy] + TiCl₄ + 4 SiFCl₃. Around the vacancy, 1 of the surface's own O has changed site. That state's energy includes this, on which the methods can differ much.", "r²SCAN+rVV10": 2.23, "HSE06-D3(BJ)": 2.46, "rev-vdW-DF2": 1.77, "RPBE": 0.28, "ωB97M-V": 2.4}, {"member": "fluorinated bixbyite In₂O₃(111), with 3.4 F per nm²", "note": "[surface] + 3 SiCl₄ → [vacancy] + InCl₃ + 3 SiFCl₃.", "r²SCAN+rVV10": 3.17, "HSE06-D3(BJ)": 2.77, "rev-vdW-DF2": 2.34, "RPBE": 0.81, "ωB97M-V": 3.19}, {"member": "fluorinated bixbyite Y₂O₃(111), with 3.1 F per nm²", "note": "[surface] + 3 SiCl₄ → [vacancy] + YCl₃ + 3 SiFCl₃.", "r²SCAN+rVV10": 7.06, "HSE06-D3(BJ)": 6.95, "rev-vdW-DF2": 6.53, "RPBE": 4.72, "ωB97M-V": 7.39}, {"member": "fluorinated monoclinic HfO₂(-111), with 18.3 F per nm²", "note": "[surface] + 4 SiCl₄ → [vacancy] + HfCl₄ + 4 SiFCl₃. It starts from a rebuilt surface, 1.19 eV below the prepared one in r²SCAN+rVV10, in which the Hf atom has already come out onto the surface, 6.3 Å from its site, and has 6 F as neighbours. An O and an F have also traded sites 8 Å from that atom, which gives 0.2 eV of that gain. The whole face can rebuild to a lower form. Its own record lists a doubt.", "r²SCAN+rVV10": 1.37, "HSE06-D3(BJ)": 1.34, "rev-vdW-DF2": 1.11, "RPBE": 0.08, "ωB97M-V": 1.53}, {"member": "fluorinated monoclinic ZrO₂(-111), with 18.0 F per nm²", "note": "[surface] + 4 SiCl₄ → [vacancy] + ZrCl₄ + 4 SiFCl₃. It starts from a rebuilt surface, 0.85 eV below the prepared one in r²SCAN+rVV10, in which the Zr atom has already come out onto the surface, 6.4 Å from its site, and has 6 F as neighbours. An O and an F have also traded sites 8 Å from that atom, which gives 0.2 eV of that gain. The whole face can rebuild to a lower form. Its own record lists a doubt.", "r²SCAN+rVV10": 1.27, "HSE06-D3(BJ)": 1.28, "rev-vdW-DF2": 1.06, "RPBE": 0.01, "ωB97M-V": 1.5}, {"member": "fluorinated rutile SnO₂(110), with 9.3 F per nm²", "note": "[surface] + 4 SiCl₄ → [vacancy] + SnCl₄ + 4 SiFCl₃. Its own record lists a doubt.", "r²SCAN+rVV10": 2.32, "HSE06-D3(BJ)": 2.16, "rev-vdW-DF2": 1.3, "RPBE": -0.54, "ωB97M-V": 2.32}, {"member": "fluorinated wurtzite ZnO(10-10), with 11.9 F per nm²", "note": "[surface] + 2 SiCl₄ → [vacancy] + ZnCl₂ + 2 SiFCl₃. Around the vacancy, 1 of the surface's own O has changed site. That state's energy includes this, on which the methods can differ much. The whole face can rebuild to a lower form.", "HSE06-D3(BJ)": 0.27, "rev-vdW-DF2": 0.04, "RPBE": -0.74, "ωB97M-V": 0.28}, {"member": "fluorinated α-Al₂O₃(0001), with 10.2 F per nm²", "note": "[surface] + 3 SiCl₄ → [vacancy] + AlCl₃ + 3 SiFCl₃. It starts from a rebuilt surface, 0.97 eV below the prepared one in r²SCAN+rVV10, in which the Al atom has moved 5.5 Å and has 3 F and 3 O as neighbours. Its own record lists a doubt.", "r²SCAN+rVV10": 3.5, "HSE06-D3(BJ)": 3.45, "rev-vdW-DF2": 3.17, "RPBE": 2.09, "ωB97M-V": 3.39}, {"member": "fluorinated α-Al₂O₃(0001), with 15.3 F per nm²", "note": "[surface] + 3 SiCl₄ → [vacancy] + AlCl₃ + 3 SiFCl₃. Its own record lists a doubt.", "r²SCAN+rVV10": 3.9, "HSE06-D3(BJ)": 3.77, "rev-vdW-DF2": 3.29, "RPBE": 1.68, "ωB97M-V": 3.76}, {"member": "fluorinated β-Ga₂O₃(010), with 11.6 F per nm²", "note": "[surface] + 3 SiCl₄ → [vacancy] + GaCl₃ + 3 SiFCl₃. In r²SCAN+rVV10 the vacancy can heal by 1.2 eV. The whole face can rebuild to a lower form.", "r²SCAN+rVV10": 2.2, "HSE06-D3(BJ)": 1.7, "rev-vdW-DF2": 1.43, "RPBE": -0.26, "ωB97M-V": 2.15}, {"member": "α-AlF₃(01-12) at its fivefold site", "note": "[surface] + 3 SiCl₄ → [vacancy] + AlCl₃ + 3 SiFCl₃. In r²SCAN+rVV10 the vacancy can heal by 0.7 eV.", "r²SCAN+rVV10": 4.74, "HSE06-D3(BJ)": 4.39, "rev-vdW-DF2": 4.04, "RPBE": 2.47, "ωB97M-V": 4.55}, {"member": "α-AlF₃(01-12) at its sixfold site", "note": "[surface] + 3 SiCl₄ → [vacancy] + AlCl₃ + 3 SiFCl₃. In r²SCAN+rVV10 the vacancy can heal by 0.8 eV.", "r²SCAN+rVV10": 4.8, "HSE06-D3(BJ)": 4.46, "rev-vdW-DF2": 4.1, "RPBE": 2.55, "ωB97M-V": 4.61}, {"member": "α-AlF₃(01-12) with one added AlF₃ unit", "note": "[surface] + 3 SiCl₄ → [vacancy] + AlCl₃ + 3 SiFCl₃.", "r²SCAN+rVV10": 2.55, "HSE06-D3(BJ)": 2.35, "rev-vdW-DF2": 2.13, "RPBE": 1.05, "ωB97M-V": 2.41}, {"member": "α-AlF₃(11-20)", "note": "[surface] + 3 SiCl₄ → [vacancy] + AlCl₃ + 3 SiFCl₃. In r²SCAN+rVV10 the vacancy can heal by 0.9 eV.", "r²SCAN+rVV10": 3.32, "HSE06-D3(BJ)": 3.07, "rev-vdW-DF2": 2.8, "RPBE": 1.47, "ωB97M-V": 3.15}, {"member": "β-PbF₂(111)", "note": "[surface] + 2 SiCl₄ → [vacancy] + PbCl₂ + 2 SiFCl₃. With a first anionic ligand this site rebuilds locally, which in three cases gained only 0.1 to 0.2 eV in r²SCAN+rVV10. The other methods probably differ mostly over that, and not over the exchange. The vacancy rebuilds likewise. The whole face can rebuild to a lower form. Its own record lists a doubt.", "r²SCAN+rVV10": 0.93, "HSE06-D3(BJ)": 1.32, "rev-vdW-DF2": 1.58, "RPBE": 1.26, "ωB97M-V": 1.01}, {"member": "β-ZrF₄(-111)", "note": "[surface] + 4 SiCl₄ → [vacancy] + ZrCl₄ + 4 SiFCl₃.", "r²SCAN+rVV10": 1.36, "HSE06-D3(BJ)": 1.24, "rev-vdW-DF2": 0.99, "ωB97M-V": 1.53}, {"member": "β-ZrF₄(100)", "note": "[surface] + 4 SiCl₄ → [vacancy] + ZrCl₄ + 4 SiFCl₃.", "r²SCAN+rVV10": 2.06, "HSE06-D3(BJ)": 1.92, "rev-vdW-DF2": 1.53, "RPBE": -0.23, "ωB97M-V": 2.28}, {"member": "β-ZrF₄(100) with one added ZrF₄ unit", "note": "[surface] + 4 SiCl₄ → [vacancy] + ZrCl₄ + 4 SiFCl₃. It starts from a rebuilt surface, 0.06 eV below the prepared one in r²SCAN+rVV10, in which the Zr atom has 6 F as neighbours. HSE06-D3(BJ), rev-vdW-DF2 and above all RPBE put the prepared surface below the rebuilt one, which shifts their values wherever only one side is rebuilt.", "r²SCAN+rVV10": 0.71, "ωB97M-V": 0.91}]}]}